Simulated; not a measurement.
{"material": "Ru in Co at 400 K", "family": "solutes at the grain boundaries of liners, plugs and other chip metals", "design": {"metal": "Co", "solute": "Ru", "kelvin": 400}, "subject": "A solute's segregation to high-angle grain boundaries of a metal", "method": "The DFT code: r²SCAN with PAW at 420 eV and Gaussian smearing of 0.2 eV, extrapolated to none, with spin where the host is Co, and a starting spin on solutes that may keep one. One solute lies in a crystal of 96 to 128 atoms, or at one of three high-angle boundaries in a periodic bicrystal of 80 to 112. The learned potential PET-OMat (or PET-MAD, for Ti, and for O and F in Co, Mo and W) picks up to four sites at each, and DFT relaxes them. The boundaries' widths, the harmonic vibrations and the thermal expansion come from such a potential. White and Coghlan's isotherm combines the sites. Each energy is corrected, from DFT's stress, for the strain that the cell would release if the grain could swell or the boundary widen. The boundary's stiffness is the potential's.", "check_against_measurements": {"summary": "No usable free energy of one solute was found measured in any of these metals, so the checks are on others. On fourteen pairs in Cu, Ni, Al, Pt and Nb, the change between two solutes was 0.28 eV off, against 0.46 for predicting no change, and on ten in Fe it was 0.55 against 0.35, mostly since P and S were 1.1 and 0.7 eV too strong, with nearly every large change in the right direction. The measured values were about 0.6 of ours, so the error grows with the strength. Four pairs in hcp metals were checked, which is too few for a verdict. Ca and Y in Mg (−0.37 and −0.25 eV) were near the −0.32 and −0.27 that we derived from single boundaries' profiles (Mouhib 2024, whose own value from the peak is about −0.16, and Robson 2016). Co and Cr in Zr were too strong by 1.2 and 0.5 eV, against tracer diffusion's −0.07 and 0 (Corvalán Moya 2007), and the cause is unchecked. In an as-grown Ru film, which needn't be at equilibrium, one impurity that segregates in our calculation wasn't enriched at the boundaries (Wang and co-workers). Nothing checks the deepest site or the added volume, and the clean boundaries' energies, which the reports print, failed a check against hot metals, by threefold in W and Mo.", "properties": {"free energy of segregation to the boundaries": {"bar": "unchecked", "least_change_taken_as_resolved": "0.7 eV"}}, "failed": {"a clean boundary's energy": "an error in a change of 0.60 in the logarithm, against a bar of 0.30 and 0.50 for predicting no change"}}, "limits": "Three ordered boundaries stand for a polycrystal's. The sites fill independently, so solutes neither attract nor repel one another, beyond their own images 5 to 10 Å away. Whether the solute would dissolve or precipitate isn't tested. A site is set aside if the boundary rebuilds around it and stays so without the solute. In the small cell one grain can slide about 1 Å towards a solute. Such sites are kept, and their number is rough. A solute with no preference comes out near −0.05 eV, since the sites that are counted can make several monolayers. The boundaries in Ti, hcp Co and Au include twins or other boundaries of low energy, since some that are more general rebuild in the potential. r²SCAN in the DFT code gives hcp Co a fault of −75 mJ/m², against a measured 27 (Korner 1983), and magnetises Pd, which is held nonmagnetic here. The causes are unchecked. A solute with spin starts from one state in each cell, and no lower one is sought. In test cells of non-magnetic metals, of which only Cu's had a grain boundary, other starts lowered none by more than 0.13 eV, except Co in Au (0.7 eV). At the twist boundaries of Ti and hcp Co, the k-mesh lacks some of the cell's symmetry along its long axis, which the DFT code may warn of. The effect wasn't measured.", "values": [{"property": "volume that one dissolved atom adds", "value": 4.361, "unit": "Å³"}, {"property": "free energy of segregation to the boundaries", "value": -0.36, "unit": "eV"}, {"property": "segregation energy at the deepest site that was calculated", "value": -0.666, "unit": "eV"}], "free_energy_of_segregation_eV_by_kelvin": {"400": -0.36, "500": -0.354, "600": -0.35, "700": -0.349, "800": -0.349, "900": -0.351}, "report": "Co is fcc here, with a = 3.514 Å and a bulk modulus of 210 GPa, and is ferromagnetic, with 1.95 µB an atom.\nIn the grain, Ru (in place of one Co, 12 neighbours at 2.53 Å and the next at 3.51, +1.2 µB) changes the volume by +4.36 Å³, or +40% of one Co atom's. The learned potential PET-OMat relaxed that cell, and r²SCAN relaxed it further.\nThe energy to move one Ru from the grain to each site, without vibrations, so that a negative one attracts it. The learned potential PET-OMat picked and first relaxed these sites, and r²SCAN in the DFT code relaxed them further wherever its forces asked for that. A site's number names a place in that clean boundary, and is the same for every solute in this metal. Its count can take in other sites that are nearly alike.\n  Σ5(210) tilt, clean 1.48 J/m² at 0 K:\n    -0.46 eV, counted as 7.2 sites/nm² (in place of one Co, 0.0 Å from site 3, 12 neighbours at 2.61–2.64 Å and the next at 3.46, +1.4 µB)\n    -0.32 eV, counted as 14.5 sites/nm² (in place of one Co, 0.3 Å from site 2, 11 neighbours at 2.47–2.78 Å and the next at 3.02, +1.4 µB)\n    -0.03 eV, counted as 14.5 sites/nm² (in place of one Co, 0.1 Å from site 4, 12 neighbours at 2.46–2.59 Å and the next at 3.35, +1.1 µB)\n  Σ5(310) tilt, clean 1.42 J/m² at 0 K:\n    -0.67 eV, counted as 5.1 sites/nm² (in place of one Co, 0.0 Å from site 2, 14 neighbours at 2.57–2.78 Å and the next at 3.51, +1.5 µB)\n    -0.15 eV, counted as 20.5 sites/nm² (in place of one Co, 0.1 Å from site 5, 12 neighbours at 2.41–2.89 Å and the next at 3.45, +1.2 µB)\n    -0.06 eV, counted as 10.2 sites/nm² (in place of one Co, 0.1 Å from site 4, 12 neighbours at 2.43–2.76 Å and the next at 3.39, +1.1 µB)\n  Σ5(100) twist, clean 1.22 J/m² at 0 K:\n    -0.39 eV, counted as 6.5 sites/nm² (in place of one Co, with the grains slid, 12 neighbours at 2.58–2.62 Å and the next at 3.42, +1.4 µB)\n    -0.08 eV, counted as 19.4 sites/nm² (in place of one Co, 0.1 Å from site 6, with like sites only 2.45 Å apart, 12 neighbours at 2.46–2.58 Å and the next at 3.45, +1.1 µB)\nTo the three boundaries together, at 400 K and a quarter of a monolayer, the free energy of segregation is -0.36 eV. It would be -0.37 without the vibrations and thermal expansion, which are the learned potential's, on the structures that it relaxed.", "cells": [{"cell": "clean grain", "dft_version": "0.2.0", "k_mesh": [6, 6, 6], "energy_eV": -554207.6411889852, "stress_GPa": [[0.1289, 0.0, -0.0], [0.0, 0.1289, 0.0], [-0.0, 0.0, 0.1289]], "total_site_moment_bohr_magnetons": 210.28, "start_made_by": "the ideal lattice", "start_angstrom": {"symbols": ["Co", "Co", "Co", "Co", "Co", "Co", "Co", "Co", "Co", "Co", "Co", "Co", "Co", "Co", "Co", "Co", "Co", "Co", "Co", "Co", "Co", "Co", "Co", "Co", "Co", "Co", "Co", "Co", "Co", "Co", "Co", "Co", "Co", "Co", "Co", "Co", "Co", "Co", "Co", "Co", "Co", "Co", "Co", "Co", "Co", "Co", "Co", "Co", "Co", "Co", "Co", "Co", "Co", "Co", "Co", "Co", "Co", "Co", "Co", "Co", "Co", "Co", "Co", "Co", "Co", "Co", "Co", "Co", "Co", "Co", "Co", "Co", "Co", "Co", "Co", "Co", "Co", "Co", "Co", "Co", "Co", "Co", "Co", "Co", "Co", "Co", "Co", "Co", "Co", "Co", "Co", "Co", "Co", "Co", "Co", "Co", "Co", "Co", "Co", "Co", "Co", "Co", "Co", "Co", "Co", "Co", "Co", "Co"], "cell": [[10.5414, 0.0, 0.0], [0.0, 10.5414, 0.0], [0.0, 0.0, 10.5414]], "positions": [[0.0, 0.0, 0.0], [0.0, 1.7569, 1.7569], [1.7569, 0.0, 1.7569], [1.7569, 1.7569, 0.0], [0.0, 0.0, 3.5138], [0.0, 1.7569, 5.2707], [1.7569, 0.0, 5.2707], [1.7569, 1.7569, 3.5138], [0.0, 0.0, 7.0276], [0.0, 1.7569, 8.7845], [1.7569, 0.0, 8.7845], [1.7569, 1.7569, 7.0276], [0.0, 3.5138, 0.0], [0.0, 5.2707, 1.7569], [1.7569, 3.5138, 1.7569], [1.7569, 5.2707, 0.0], [0.0, 3.5138, 3.5138], [0.0, 5.2707, 5.2707], [1.7569, 3.5138, 5.2707], [1.7569, 5.2707, 3.5138], [0.0, 3.5138, 7.0276], [0.0, 5.2707, 8.7845], [1.7569, 3.5138, 8.7845], [1.7569, 5.2707, 7.0276], [0.0, 7.0276, 0.0], [0.0, 8.7845, 1.7569], [1.7569, 7.0276, 1.7569], [1.7569, 8.7845, 0.0], [0.0, 7.0276, 3.5138], [0.0, 8.7845, 5.2707], [1.7569, 7.0276, 5.2707], [1.7569, 8.7845, 3.5138], [0.0, 7.0276, 7.0276], [0.0, 8.7845, 8.7845], [1.7569, 7.0276, 8.7845], [1.7569, 8.7845, 7.0276], [3.5138, 0.0, 0.0], [3.5138, 1.7569, 1.7569], [5.2707, 0.0, 1.7569], [5.2707, 1.7569, 0.0], [3.5138, 0.0, 3.5138], [3.5138, 1.7569, 5.2707], [5.2707, 0.0, 5.2707], [5.2707, 1.7569, 3.5138], [3.5138, 0.0, 7.0276], [3.5138, 1.7569, 8.7845], [5.2707, 0.0, 8.7845], [5.2707, 1.7569, 7.0276], [3.5138, 3.5138, 0.0], [3.5138, 5.2707, 1.7569], [5.2707, 3.5138, 1.7569], [5.2707, 5.2707, 0.0], [3.5138, 3.5138, 3.5138], [3.5138, 5.2707, 5.2707], [5.2707, 3.5138, 5.2707], [5.2707, 5.2707, 3.5138], [3.5138, 3.5138, 7.0276], [3.5138, 5.2707, 8.7845], [5.2707, 3.5138, 8.7845], [5.2707, 5.2707, 7.0276], [3.5138, 7.0276, 0.0], [3.5138, 8.7845, 1.7569], [5.2707, 7.0276, 1.7569], [5.2707, 8.7845, 0.0], [3.5138, 7.0276, 3.5138], [3.5138, 8.7845, 5.2707], [5.2707, 7.0276, 5.2707], [5.2707, 8.7845, 3.5138], [3.5138, 7.0276, 7.0276], [3.5138, 8.7845, 8.7845], [5.2707, 7.0276, 8.7845], [5.2707, 8.7845, 7.0276], [7.0276, 0.0, 0.0], [7.0276, 1.7569, 1.7569], [8.7845, 0.0, 1.7569], [8.7845, 1.7569, 0.0], [7.0276, 0.0, 3.5138], [7.0276, 1.7569, 5.2707], [8.7845, 0.0, 5.2707], [8.7845, 1.7569, 3.5138], [7.0276, 0.0, 7.0276], [7.0276, 1.7569, 8.7845], [8.7845, 0.0, 8.7845], [8.7845, 1.7569, 7.0276], [7.0276, 3.5138, 0.0], [7.0276, 5.2707, 1.7569], [8.7845, 3.5138, 1.7569], [8.7845, 5.2707, 0.0], [7.0276, 3.5138, 3.5138], [7.0276, 5.2707, 5.2707], [8.7845, 3.5138, 5.2707], [8.7845, 5.2707, 3.5138], [7.0276, 3.5138, 7.0276], [7.0276, 5.2707, 8.7845], [8.7845, 3.5138, 8.7845], [8.7845, 5.2707, 7.0276], [7.0276, 7.0276, 0.0], [7.0276, 8.7845, 1.7569], [8.7845, 7.0276, 1.7569], [8.7845, 8.7845, 0.0], [7.0276, 7.0276, 3.5138], [7.0276, 8.7845, 5.2707], [8.7845, 7.0276, 5.2707], [8.7845, 8.7845, 3.5138], [7.0276, 7.0276, 7.0276], [7.0276, 8.7845, 8.7845], [8.7845, 7.0276, 8.7845], [8.7845, 8.7845, 7.0276]]}, "relaxed_by_dft_angstrom": {"symbols": ["Co", "Co", "Co", "Co", "Co", "Co", "Co", "Co", "Co", "Co", "Co", "Co", "Co", "Co", "Co", "Co", "Co", "Co", "Co", "Co", "Co", "Co", "Co", "Co", "Co", "Co", "Co", "Co", "Co", "Co", "Co", "Co", "Co", "Co", "Co", "Co", "Co", "Co", "Co", "Co", "Co", "Co", "Co", "Co", "Co", "Co", "Co", "Co", "Co", "Co", "Co", "Co", "Co", "Co", "Co", "Co", "Co", "Co", "Co", "Co", "Co", "Co", "Co", "Co", "Co", "Co", "Co", "Co", "Co", "Co", "Co", "Co", "Co", "Co", "Co", "Co", "Co", "Co", "Co", "Co", "Co", "Co", "Co", "Co", "Co", "Co", "Co", "Co", "Co", "Co", "Co", "Co", "Co", "Co", "Co", "Co", "Co", "Co", "Co", "Co", "Co", "Co", "Co", "Co", "Co", "Co", "Co", "Co"], "cell": [[10.5414, 0.0, 0.0], [0.0, 10.5414, 0.0], [0.0, 0.0, 10.5414]], "positions": [[0.0, 0.0, 0.0], [0.0, 1.7569, 1.7569], [1.7569, 0.0, 1.7569], [1.7569, 1.7569, 0.0], [0.0, 0.0, 3.5138], [0.0, 1.7569, 5.2707], [1.7569, 0.0, 5.2707], [1.7569, 1.7569, 3.5138], [0.0, 0.0, 7.0276], [0.0, 1.7569, 8.7845], [1.7569, 0.0, 8.7845], [1.7569, 1.7569, 7.0276], [0.0, 3.5138, 0.0], [0.0, 5.2707, 1.7569], [1.7569, 3.5138, 1.7569], [1.7569, 5.2707, 0.0], [0.0, 3.5138, 3.5138], [0.0, 5.2707, 5.2707], [1.7569, 3.5138, 5.2707], [1.7569, 5.2707, 3.5138], [0.0, 3.5138, 7.0276], [0.0, 5.2707, 8.7845], [1.7569, 3.5138, 8.7845], [1.7569, 5.2707, 7.0276], [0.0, 7.0276, 0.0], [0.0, 8.7845, 1.7569], [1.7569, 7.0276, 1.7569], [1.7569, 8.7845, 0.0], [0.0, 7.0276, 3.5138], [0.0, 8.7845, 5.2707], [1.7569, 7.0276, 5.2707], [1.7569, 8.7845, 3.5138], [0.0, 7.0276, 7.0276], [0.0, 8.7845, 8.7845], [1.7569, 7.0276, 8.7845], [1.7569, 8.7845, 7.0276], [3.5138, 0.0, 0.0], [3.5138, 1.7569, 1.7569], [5.2707, 0.0, 1.7569], [5.2707, 1.7569, 0.0], [3.5138, 0.0, 3.5138], [3.5138, 1.7569, 5.2707], [5.2707, 0.0, 5.2707], [5.2707, 1.7569, 3.5138], [3.5138, 0.0, 7.0276], [3.5138, 1.7569, 8.7845], [5.2707, 0.0, 8.7845], [5.2707, 1.7569, 7.0276], [3.5138, 3.5138, 0.0], [3.5138, 5.2707, 1.7569], [5.2707, 3.5138, 1.7569], [5.2707, 5.2707, 0.0], [3.5138, 3.5138, 3.5138], [3.5138, 5.2707, 5.2707], [5.2707, 3.5138, 5.2707], [5.2707, 5.2707, 3.5138], [3.5138, 3.5138, 7.0276], [3.5138, 5.2707, 8.7845], [5.2707, 3.5138, 8.7845], [5.2707, 5.2707, 7.0276], [3.5138, 7.0276, 0.0], [3.5138, 8.7845, 1.7569], [5.2707, 7.0276, 1.7569], [5.2707, 8.7845, 0.0], [3.5138, 7.0276, 3.5138], [3.5138, 8.7845, 5.2707], [5.2707, 7.0276, 5.2707], [5.2707, 8.7845, 3.5138], [3.5138, 7.0276, 7.0276], [3.5138, 8.7845, 8.7845], [5.2707, 7.0276, 8.7845], [5.2707, 8.7845, 7.0276], [7.0276, 0.0, 0.0], [7.0276, 1.7569, 1.7569], [8.7845, 0.0, 1.7569], [8.7845, 1.7569, 0.0], [7.0276, 0.0, 3.5138], [7.0276, 1.7569, 5.2707], [8.7845, 0.0, 5.2707], [8.7845, 1.7569, 3.5138], [7.0276, 0.0, 7.0276], [7.0276, 1.7569, 8.7845], [8.7845, 0.0, 8.7845], [8.7845, 1.7569, 7.0276], [7.0276, 3.5138, 0.0], [7.0276, 5.2707, 1.7569], [8.7845, 3.5138, 1.7569], [8.7845, 5.2707, 0.0], [7.0276, 3.5138, 3.5138], [7.0276, 5.2707, 5.2707], [8.7845, 3.5138, 5.2707], [8.7845, 5.2707, 3.5138], [7.0276, 3.5138, 7.0276], [7.0276, 5.2707, 8.7845], [8.7845, 3.5138, 8.7845], [8.7845, 5.2707, 7.0276], [7.0276, 7.0276, 0.0], [7.0276, 8.7845, 1.7569], [8.7845, 7.0276, 1.7569], [8.7845, 8.7845, 0.0], [7.0276, 7.0276, 3.5138], [7.0276, 8.7845, 5.2707], [8.7845, 7.0276, 5.2707], [8.7845, 8.7845, 3.5138], [7.0276, 7.0276, 7.0276], [7.0276, 8.7845, 8.7845], [8.7845, 7.0276, 8.7845], [8.7845, 8.7845, 7.0276]]}}, {"cell": "grain with one Ru", "site": "in place of one Co, 12 neighbours at 2.53 Å and the next at 3.51, +1.2 µB", "energy_from_the_grain_eV": 0.0, "dft_version": "0.2.0", "k_mesh": [6, 6, 6], "energy_eV": -554966.209973984, "stress_GPa": [[-0.6526, -0.0, 0.0], [-0.0, -0.6526, -0.0], [0.0, -0.0, -0.6526]], "total_site_moment_bohr_magnetons": 209.69, "start_made_by": "relaxation in the learned potential PET-OMat", "start_angstrom": {"symbols": ["Ru", "Co", "Co", "Co", "Co", "Co", "Co", "Co", "Co", "Co", "Co", "Co", "Co", "Co", "Co", "Co", "Co", "Co", "Co", "Co", "Co", "Co", "Co", "Co", "Co", "Co", "Co", "Co", "Co", "Co", "Co", "Co", "Co", "Co", "Co", "Co", "Co", "Co", "Co", "Co", "Co", "Co", "Co", "Co", "Co", "Co", "Co", "Co", "Co", "Co", "Co", "Co", "Co", "Co", "Co", "Co", "Co", "Co", "Co", "Co", "Co", "Co", "Co", "Co", "Co", "Co", "Co", "Co", "Co", "Co", "Co", "Co", "Co", "Co", "Co", "Co", "Co", "Co", "Co", "Co", "Co", "Co", "Co", "Co", "Co", "Co", "Co", "Co", "Co", "Co", "Co", "Co", "Co", "Co", "Co", "Co", "Co", "Co", "Co", "Co", "Co", "Co", "Co", "Co", "Co", "Co", "Co", "Co"], "cell": [[10.5414, 0.0, 0.0], [0.0, 10.5414, 0.0], [0.0, 0.0, 10.5414]], "positions": [[0.001141, 0.002503, 0.005775], [0.001141, 1.784379, 1.787651], [1.783017, 0.002503, 1.787651], [1.783017, 1.784379, 0.005775], [0.001141, 0.002503, 3.521486], [0.001141, 1.761235, 5.276475], [1.759873, 0.002503, 5.276475], [1.76184, 1.763202, 3.523288], [0.001141, 0.002503, 7.031464], [0.001141, 1.784379, 8.765299], [1.783017, 0.002503, 8.765299], [1.76184, 1.763202, 7.029662], [0.001141, 3.518214, 0.005775], [0.001141, 5.273203, 1.764507], [1.76184, 3.520017, 1.766474], [1.759873, 5.273203, 0.005775], [0.001141, 3.523027, 3.526298], [0.001141, 5.273203, 5.276475], [1.760371, 3.518534, 5.276475], [1.760371, 5.273203, 3.521806], [0.001141, 3.523027, 7.026652], [0.001141, 5.273203, 8.788443], [1.76184, 3.520017, 8.786476], [1.760371, 5.273203, 7.031144], [0.001141, 7.028192, 0.005775], [0.001141, 8.762027, 1.787651], [1.76184, 7.02639, 1.766474], [1.783017, 8.762027, 0.005775], [0.001141, 7.02338, 3.526298], [0.001141, 8.785171, 5.276475], [1.760371, 7.027872, 5.276475], [1.76184, 8.783204, 3.523288], [0.001141, 7.02338, 7.026652], [0.001141, 8.762027, 8.765299], [1.76184, 7.02639, 8.786476], [1.76184, 8.783204, 7.029662], [3.516852, 0.002503, 0.005775], [3.518655, 1.763202, 1.766474], [5.271841, 0.002503, 1.764507], [5.271841, 1.761235, 0.005775], [3.521665, 0.002503, 3.526298], [3.517172, 1.761732, 5.276475], [5.271841, 0.002503, 5.276475], [5.271841, 1.761732, 3.521806], [3.521665, 0.002503, 7.026652], [3.518655, 1.763202, 8.786476], [5.271841, 0.002503, 8.788443], [5.271841, 1.761732, 7.031144], [3.521665, 3.523027, 0.005775], [3.517172, 5.273203, 1.765004], [5.271841, 3.518534, 1.765004], [5.271841, 5.273203, 0.005775], [3.517059, 3.518421, 3.521693], [3.516454, 5.273203, 5.276475], [5.271841, 3.517815, 5.276475], [5.271841, 5.273203, 3.521087], [3.517059, 3.518421, 7.031257], [3.517172, 5.273203, 8.787946], [5.271841, 3.518534, 8.787946], [5.271841, 5.273203, 7.031863], [3.521665, 7.02338, 0.005775], [3.518655, 8.783204, 1.766474], [5.271841, 7.027872, 1.765004], [5.271841, 8.785171, 0.005775], [3.517059, 7.027985, 3.521693], [3.517172, 8.784674, 5.276475], [5.271841, 7.028591, 5.276475], [5.271841, 8.784674, 3.521806], [3.517059, 7.027985, 7.031257], [3.518655, 8.783204, 8.786476], [5.271841, 7.027872, 8.787946], [5.271841, 8.784674, 7.031144], [7.026831, 0.002503, 0.005775], [7.025028, 1.763202, 1.766474], [8.760665, 0.002503, 1.787651], [8.760665, 1.784379, 0.005775], [7.022018, 0.002503, 3.526298], [7.026511, 1.761732, 5.276475], [8.78381, 0.002503, 5.276475], [8.781843, 1.763202, 3.523288], [7.022018, 0.002503, 7.026652], [7.025028, 1.763202, 8.786476], [8.760665, 0.002503, 8.765299], [8.781843, 1.763202, 7.029662], [7.022018, 3.523027, 0.005775], [7.026511, 5.273203, 1.765004], [8.781843, 3.520017, 1.766474], [8.78381, 5.273203, 0.005775], [7.026623, 3.518421, 3.521693], [7.027229, 5.273203, 5.276475], [8.783312, 3.518534, 5.276475], [8.783312, 5.273203, 3.521806], [7.026623, 3.518421, 7.031257], [7.026511, 5.273203, 8.787946], [8.781843, 3.520017, 8.786476], [8.783312, 5.273203, 7.031144], [7.022018, 7.02338, 0.005775], [7.025028, 8.783204, 1.766474], [8.781843, 7.02639, 1.766474], [8.760665, 8.762027, 0.005775], [7.026623, 7.027985, 3.521693], [7.026511, 8.784674, 5.276475], [8.783312, 7.027872, 5.276475], [8.781843, 8.783204, 3.523288], [7.026623, 7.027985, 7.031257], [7.025028, 8.783204, 8.786476], [8.781843, 7.02639, 8.786476], [8.781843, 8.783204, 7.029662]]}, "relaxed_by_dft_angstrom": {"symbols": ["Ru", "Co", "Co", "Co", "Co", "Co", "Co", "Co", "Co", "Co", "Co", "Co", "Co", "Co", "Co", "Co", "Co", "Co", "Co", "Co", "Co", "Co", "Co", "Co", "Co", "Co", "Co", "Co", "Co", "Co", "Co", "Co", "Co", "Co", "Co", "Co", "Co", "Co", "Co", "Co", "Co", "Co", "Co", "Co", "Co", "Co", "Co", "Co", "Co", "Co", "Co", "Co", "Co", "Co", "Co", "Co", "Co", "Co", "Co", "Co", "Co", "Co", "Co", "Co", "Co", "Co", "Co", "Co", "Co", "Co", "Co", "Co", "Co", "Co", "Co", "Co", "Co", "Co", "Co", "Co", "Co", "Co", "Co", "Co", "Co", "Co", "Co", "Co", "Co", "Co", "Co", "Co", "Co", "Co", "Co", "Co", "Co", "Co", "Co", "Co", "Co", "Co", "Co", "Co", "Co", "Co", "Co", "Co"], "cell": [[10.5414, 0.0, 0.0], [0.0, 10.5414, 0.0], [0.0, 0.0, 10.5414]], "positions": [[0.001141, 0.002503, 0.005775], [0.001141, 1.792017, 1.795289], [1.790655, 0.002503, 1.795289], [1.790655, 1.792017, 0.005775], [0.001141, 0.002503, 3.517985], [0.001141, 1.760668, 5.276475], [1.759306, 0.002503, 5.276475], [1.763263, 1.764625, 3.52485], [0.001141, 0.002503, 7.034965], [0.001141, 1.792017, 8.757661], [1.790655, 0.002503, 8.757661], [1.763263, 1.764625, 7.0281], [0.001141, 3.514713, 0.005775], [0.001141, 5.273203, 1.763939], [1.763263, 3.521578, 1.767897], [1.759306, 5.273203, 0.005775], [0.001141, 3.524993, 3.528265], [0.001141, 5.273203, 5.276475], [1.761497, 3.520937, 5.276475], [1.761497, 5.273203, 3.524208], [0.001141, 3.524993, 7.024685], [0.001141, 5.273203, 8.789011], [1.763263, 3.521578, 8.785053], [1.761497, 5.273203, 7.028742], [0.001141, 7.031693, 0.005775], [0.001141, 8.754389, 1.795289], [1.763263, 7.024828, 1.767897], [1.790655, 8.754389, 0.005775], [0.001141, 7.021414, 3.528265], [0.001141, 8.785739, 5.276475], [1.761497, 7.02547, 5.276475], [1.763263, 8.781781, 3.52485], [0.001141, 7.021414, 7.024685], [0.001141, 8.754389, 8.757661], [1.763263, 7.024828, 8.785053], [1.763263, 8.781781, 7.0281], [3.513351, 0.002503, 0.005775], [3.520216, 1.764625, 1.767897], [5.271841, 0.002503, 1.763939], [5.271841, 1.760668, 0.005775], [3.523631, 0.002503, 3.528265], [3.519575, 1.762859, 5.276475], [5.271841, 0.002503, 5.276475], [5.271841, 1.762859, 3.524208], [3.523631, 0.002503, 7.024685], [3.520216, 1.764625, 8.785053], [5.271841, 0.002503, 8.789011], [5.271841, 1.762859, 7.028742], [3.523631, 3.524993, 0.005775], [3.519575, 5.273203, 1.766131], [5.271841, 3.520937, 1.766131], [5.271841, 5.273203, 0.005775], [3.517894, 3.519256, 3.522528], [3.517289, 5.273203, 5.276475], [5.271841, 3.518651, 5.276475], [5.271841, 5.273203, 3.521923], [3.517894, 3.519256, 7.030422], [3.519575, 5.273203, 8.786819], [5.271841, 3.520937, 8.786819], [5.271841, 5.273203, 7.031027], [3.523631, 7.021414, 0.005775], [3.520216, 8.781781, 1.767897], [5.271841, 7.02547, 1.766131], [5.271841, 8.785739, 0.005775], [3.517894, 7.02715, 3.522528], [3.519575, 8.783548, 5.276475], [5.271841, 7.027755, 5.276475], [5.271841, 8.783548, 3.524208], [3.517894, 7.02715, 7.030422], [3.520216, 8.781781, 8.785053], [5.271841, 7.02547, 8.786819], [5.271841, 8.783548, 7.028742], [7.030332, 0.002503, 0.005775], [7.023467, 1.764625, 1.767897], [8.753027, 0.002503, 1.795289], [8.753027, 1.792017, 0.005775], [7.020052, 0.002503, 3.528265], [7.024108, 1.762859, 5.276475], [8.784377, 0.002503, 5.276475], [8.78042, 1.764625, 3.52485], [7.020052, 0.002503, 7.024685], [7.023467, 1.764625, 8.785053], [8.753027, 0.002503, 8.757661], [8.78042, 1.764625, 7.0281], [7.020052, 3.524993, 0.005775], [7.024108, 5.273203, 1.766131], [8.78042, 3.521578, 1.767897], [8.784377, 5.273203, 0.005775], [7.025789, 3.519256, 3.522528], [7.026393, 5.273203, 5.276475], [8.782186, 3.520937, 5.276475], [8.782186, 5.273203, 3.524208], [7.025789, 3.519256, 7.030422], [7.024108, 5.273203, 8.786819], [8.78042, 3.521578, 8.785053], [8.782186, 5.273203, 7.028742], [7.020052, 7.021414, 0.005775], [7.023467, 8.781781, 1.767897], [8.78042, 7.024828, 1.767897], [8.753027, 8.754389, 0.005775], [7.025789, 7.02715, 3.522528], [7.024108, 8.783548, 5.276475], [8.782186, 7.02547, 5.276475], [8.78042, 8.781781, 3.52485], [7.025789, 7.02715, 7.030422], [7.023467, 8.781781, 8.785053], [8.78042, 7.024828, 8.785053], [8.78042, 8.781781, 7.0281]]}}, {"cell": "clean Σ5(210) tilt boundary", "dft_version": "0.2.0", "k_mesh": [5, 4, 2], "energy_eV": -451566.4246210194, "stress_GPa": [[1.6314, -0.0106, 0.0351], [-0.0106, 3.216, 0.0229], [0.0351, 0.0229, 0.1059]], "total_site_moment_bohr_magnetons": 171.86, "start_made_by": "relaxation in the learned potential PET-OMat", "start_angstrom": {"symbols": ["Co", "Co", "Co", "Co", "Co", "Co", "Co", "Co", "Co", "Co", "Co", "Co", "Co", "Co", "Co", "Co", "Co", "Co", "Co", "Co", "Co", "Co", "Co", "Co", "Co", "Co", "Co", "Co", "Co", "Co", "Co", "Co", "Co", "Co", "Co", "Co", "Co", "Co", "Co", "Co", "Co", "Co", "Co", "Co", "Co", "Co", "Co", "Co", "Co", "Co", "Co", "Co", "Co", "Co", "Co", "Co", "Co", "Co", "Co", "Co", "Co", "Co", "Co", "Co", "Co", "Co", "Co", "Co", "Co", "Co", "Co", "Co", "Co", "Co", "Co", "Co", "Co", "Co", "Co", "Co", "Co", "Co", "Co", "Co", "Co", "Co", "Co", "Co"], "cell": [[7.0276, 0.0, 0.0], [0.0, 7.857096, -0.0], [-1.7569, -0.78571, 17.805987]], "positions": [[1.753147, 3.133728, 14.070207], [3.510207, 4.693011, 14.590036], [1.753363, 6.259583, 15.442981], [1.753302, 3.944539, 16.295298], [3.510115, 5.486709, 17.005949], [5.267083, -0.78548, 17.817278], [1.753352, 1.585137, 0.82262], [3.510165, 3.127307, 1.533271], [3.510104, 0.812263, 2.385587], [1.75326, 2.378835, 3.238532], [3.510319, 3.938118, 3.758361], [1.752694, 5.520577, 12.975297], [1.753119, 3.137698, 11.877654], [3.509909, 4.696283, 11.354159], [3.509965, 2.325697, 10.513047], [1.753144, 3.947771, 9.649158], [1.753283, 1.571649, 8.914284], [3.510322, 3.124075, 8.17941], [1.753502, 4.74615, 7.315522], [1.753558, 2.375563, 6.474409], [3.510348, 3.934149, 5.950914], [3.510773, 1.551269, 4.853271], [3.510047, 7.062276, 14.070207], [5.267107, 0.764463, 14.590036], [3.510263, 2.331036, 15.442981], [3.510202, 0.015991, 16.295298], [5.267015, 1.558161, 17.005949], [-0.003617, 3.143068, 17.817278], [3.510252, 5.513685, 0.82262], [5.267065, 7.055855, 1.533271], [5.267004, 4.740811, 2.385587], [3.51016, 6.307383, 3.238532], [5.267219, 0.00957, 3.758361], [3.509594, 1.59203, 12.975297], [3.510019, 7.066245, 11.877654], [5.266809, 0.767735, 11.354159], [5.266865, 6.254244, 10.513047], [3.510044, 0.019223, 9.649158], [3.510183, 5.500197, 8.914284], [5.267222, 7.052623, 8.17941], [3.510402, 0.817602, 7.315522], [3.510458, 6.304111, 6.474409], [5.267248, 0.005601, 5.950914], [5.267673, 5.479817, 4.853271], [5.266947, 3.133728, 14.070207], [-0.003593, 4.693011, 14.590036], [5.267163, 6.259583, 15.442981], [5.267102, 3.944539, 16.295298], [-0.003685, 5.486709, 17.005949], [1.753283, -0.78548, 17.817278], [5.267152, 1.585137, 0.82262], [-0.003635, 3.127307, 1.533271], [-0.003696, 0.812263, 2.385587], [5.26706, 2.378835, 3.238532], [-0.003481, 3.938118, 3.758361], [5.266494, 5.520577, 12.975297], [5.266919, 3.137698, 11.877654], [-0.003891, 4.696283, 11.354159], [-0.003835, 2.325697, 10.513047], [5.266944, 3.947771, 9.649158], [5.267083, 1.571649, 8.914284], [-0.003478, 3.124075, 8.17941], [5.267302, 4.74615, 7.315522], [5.267358, 2.375563, 6.474409], [-0.003452, 3.934149, 5.950914], [-0.003027, 1.551269, 4.853271], [-0.003753, 7.062276, 14.070207], [1.753307, 0.764463, 14.590036], [-0.003537, 2.331036, 15.442981], [-0.003598, 0.015991, 16.295298], [1.753215, 1.558161, 17.005949], [3.510183, 3.143068, 17.817278], [-0.003548, 5.513685, 0.82262], [1.753265, 7.055855, 1.533271], [1.753204, 4.740811, 2.385587], [-0.00364, 6.307383, 3.238532], [1.753419, 0.00957, 3.758361], [-0.004206, 1.59203, 12.975297], [-0.003781, 7.066245, 11.877654], [1.753009, 0.767735, 11.354159], [1.753065, 6.254244, 10.513047], [-0.003756, 0.019223, 9.649158], [-0.003617, 5.500197, 8.914284], [1.753422, 7.052623, 8.17941], [-0.003398, 0.817602, 7.315522], [-0.003342, 6.304111, 6.474409], [1.753448, 0.005601, 5.950914], [1.753873, 5.479817, 4.853271]]}, "relaxed_by_dft_angstrom": {"symbols": ["Co", "Co", "Co", "Co", "Co", "Co", "Co", "Co", "Co", "Co", "Co", "Co", "Co", "Co", "Co", "Co", "Co", "Co", "Co", "Co", "Co", "Co", "Co", "Co", "Co", "Co", "Co", "Co", "Co", "Co", "Co", "Co", "Co", "Co", "Co", "Co", "Co", "Co", "Co", "Co", "Co", "Co", "Co", "Co", "Co", "Co", "Co", "Co", "Co", "Co", "Co", "Co", "Co", "Co", "Co", "Co", "Co", "Co", "Co", "Co", "Co", "Co", "Co", "Co", "Co", "Co", "Co", "Co", "Co", "Co", "Co", "Co", "Co", "Co", "Co", "Co", "Co", "Co", "Co", "Co", "Co", "Co", "Co", "Co", "Co", "Co", "Co", "Co"], "cell": [[7.0276, 0.0, 0.0], [0.0, 7.857096, 0.0], [-1.7569, -0.78571, 17.805987]], "positions": [[1.753403, 3.126752, 14.063715], [3.510309, 4.68473, 14.605615], [1.753304, 6.254845, 15.459917], [1.75337, 3.94184, 16.287407], [3.510266, 5.491234, 17.007361], [5.267083, -0.78548, 17.817278], [1.753201, 1.580612, 0.821207], [3.510097, 3.130007, 1.541161], [3.510163, 0.817001, 2.368651], [1.753158, 2.387116, 3.222953], [3.510063, 3.945094, 3.764853], [1.753025, 5.52484, 12.976732], [1.752983, 3.131037, 11.879602], [3.509924, 4.687573, 11.351225], [3.509956, 2.321942, 10.498071], [1.753191, 3.946679, 9.653115], [1.753283, 1.571649, 8.914284], [3.510276, 3.125167, 8.175454], [1.753511, 4.749904, 7.330497], [1.753543, 2.384273, 6.477343], [3.510484, 3.940809, 5.948966], [3.510442, 1.547006, 4.851836], [3.510303, 7.0553, 14.063715], [5.267209, 0.756182, 14.605615], [3.510204, 2.326297, 15.459917], [3.51027, 0.013292, 16.287407], [5.267166, 1.562686, 17.007361], [-0.003617, 3.143068, 17.817278], [3.510101, 5.50916, 0.821207], [5.266997, 7.058555, 1.541161], [5.267063, 4.745549, 2.368651], [3.510058, 6.315664, 3.222953], [5.266963, 0.016546, 3.764853], [3.509925, 1.596292, 12.976732], [3.509883, 7.059585, 11.879602], [5.266824, 0.759025, 11.351225], [5.266856, 6.25049, 10.498071], [3.510091, 0.018131, 9.653115], [3.510183, 5.500197, 8.914284], [5.267176, 7.053715, 8.175454], [3.510411, 0.821356, 7.330497], [3.510443, 6.312821, 6.477343], [5.267384, 0.012261, 5.948966], [5.267342, 5.475554, 4.851836], [5.267203, 3.126752, 14.063715], [-0.003491, 4.68473, 14.605615], [5.267104, 6.254845, 15.459917], [5.26717, 3.94184, 16.287407], [-0.003534, 5.491234, 17.007361], [1.753283, -0.78548, 17.817278], [5.267001, 1.580612, 0.821207], [-0.003703, 3.130007, 1.541161], [-0.003637, 0.817001, 2.368651], [5.266958, 2.387116, 3.222953], [-0.003737, 3.945094, 3.764853], [5.266825, 5.52484, 12.976732], [5.266783, 3.131037, 11.879602], [-0.003876, 4.687573, 11.351225], [-0.003844, 2.321942, 10.498071], [5.266991, 3.946679, 9.653115], [5.267083, 1.571649, 8.914284], [-0.003524, 3.125167, 8.175454], [5.267311, 4.749904, 7.330497], [5.267343, 2.384273, 6.477343], [-0.003316, 3.940809, 5.948966], [-0.003358, 1.547006, 4.851836], [-0.003497, 7.0553, 14.063715], [1.753409, 0.756182, 14.605615], [-0.003596, 2.326297, 15.459917], [-0.00353, 0.013292, 16.287407], [1.753366, 1.562686, 17.007361], [3.510183, 3.143068, 17.817278], [-0.003699, 5.50916, 0.821207], [1.753197, 7.058555, 1.541161], [1.753263, 4.745549, 2.368651], [-0.003742, 6.315664, 3.222953], [1.753163, 0.016546, 3.764853], [-0.003875, 1.596292, 12.976732], [-0.003917, 7.059585, 11.879602], [1.753024, 0.759025, 11.351225], [1.753056, 6.25049, 10.498071], [-0.003709, 0.018131, 9.653115], [-0.003617, 5.500197, 8.914284], [1.753376, 7.053715, 8.175454], [-0.003389, 0.821356, 7.330497], [-0.003357, 6.312821, 6.477343], [1.753584, 0.012261, 5.948966], [1.753542, 5.475554, 4.851836]]}}, {"cell": "Σ5(210) tilt boundary with one Ru", "site": "in place of one Co, 0.0 Å from site 3, 12 neighbours at 2.61–2.64 Å and the next at 3.46, +1.4 µB", "energy_from_the_grain_eV": -0.458, "dft_version": "0.2.0", "k_mesh": [5, 4, 2], "energy_eV": -452325.44889472745, "stress_GPa": [[0.9786, -0.0016, 0.0322], [-0.0016, 2.6335, -0.0049], [0.0322, -0.0049, -0.9112]], "total_site_moment_bohr_magnetons": 171.43, "start_made_by": "relaxation in the learned potential PET-OMat", "start_angstrom": {"symbols": ["Co", "Co", "Co", "Co", "Co", "Co", "Co", "Co", "Co", "Co", "Co", "Co", "Co", "Co", "Co", "Co", "Co", "Co", "Co", "Co", "Co", "Co", "Co", "Co", "Co", "Co", "Co", "Co", "Co", "Co", "Co", "Co", "Co", "Co", "Co", "Co", "Co", "Co", "Co", "Co", "Co", "Co", "Co", "Co", "Co", "Co", "Co", "Co", "Co", "Co", "Co", "Co", "Co", "Co", "Co", "Co", "Co", "Co", "Co", "Co", "Co", "Co", "Co", "Co", "Co", "Co", "Co", "Co", "Co", "Co", "Co", "Co", "Co", "Co", "Co", "Co", "Co", "Ru", "Co", "Co", "Co", "Co", "Co", "Co", "Co", "Co", "Co", "Co"], "cell": [[7.0276, 0.0, 0.0], [0.0, 7.857096, 0.0], [-1.7569, -0.78571, 17.805987]], "positions": [[1.783659, 3.136558, 14.079297], [3.509999, 4.693964, 14.646907], [1.749846, 6.247183, 15.470059], [1.749117, 3.938704, 16.30691], [3.509683, 5.487301, 17.026125], [5.268718, -0.789992, 17.830494], [1.75285, 1.579889, 0.836231], [3.510055, 3.130508, 1.559224], [3.509688, 0.817949, 2.37796], [1.753135, 2.389922, 3.235058], [3.509491, 3.950806, 3.772791], [1.769653, 5.521895, 12.981642], [1.784484, 3.143009, 11.875509], [3.509323, 4.701552, 11.319151], [3.510166, 2.329319, 10.470056], [1.749493, 3.950266, 9.646432], [1.753369, 1.580979, 8.894144], [3.510288, 3.134423, 8.164847], [1.753228, 4.758667, 7.329516], [1.75374, 2.39548, 6.461949], [3.510897, 3.954508, 5.950369], [3.510312, 1.550122, 4.85259], [3.511365, 7.05157, 14.072201], [5.241299, 0.752784, 14.671804], [3.509583, 2.328163, 15.499957], [3.509302, 0.002058, 16.311113], [5.266955, 1.561982, 17.036617], [-0.003983, 3.142545, 17.840774], [3.509423, 5.508911, 0.836731], [5.266585, 7.059246, 1.552936], [5.266617, 4.749155, 2.382701], [3.509528, 6.319856, 3.234041], [5.266986, 0.020302, 3.771426], [3.511979, 1.577123, 12.981359], [3.510873, 7.059323, 11.881694], [5.24184, 0.761017, 11.293633], [5.270896, 6.247929, 10.499438], [3.510073, 0.015089, 9.640844], [3.510355, 5.505337, 8.907332], [5.270231, 7.057324, 8.175287], [3.510451, 0.829919, 7.324651], [3.510316, 6.323315, 6.475505], [5.269135, 0.019297, 5.952677], [5.268411, 5.483381, 4.856647], [5.236412, 3.135894, 14.079911], [-0.004116, 4.67069, 14.59061], [5.27016, 6.246832, 15.471396], [5.270666, 3.938579, 16.306899], [-0.003592, 5.485622, 17.01627], [1.750819, -0.790128, 17.830586], [5.266671, 1.579307, 0.837962], [-0.004332, 3.130559, 1.558632], [-0.003511, 0.818234, 2.378387], [5.266362, 2.390858, 3.237156], [-0.003338, 3.950034, 3.771636], [5.250476, 5.521027, 12.982066], [5.236331, 3.144585, 11.875193], [-0.003641, 4.676977, 11.378711], [-0.003604, 2.337334, 10.470148], [5.271243, 3.949947, 9.64584], [5.267475, 1.581176, 8.893312], [-0.003196, 3.133042, 8.162], [5.26797, 4.758525, 7.329356], [5.266507, 2.395478, 6.461772], [-0.002828, 3.954377, 5.948997], [-0.00287, 1.550883, 4.853238], [-0.004387, 7.049627, 14.074879], [1.779039, 0.752739, 14.668209], [-0.003533, 2.335559, 15.500629], [-0.003448, 0.010409, 16.301559], [1.752895, 1.562193, 17.036449], [3.509715, 3.143583, 17.840111], [-0.003726, 5.508941, 0.836413], [1.752771, 7.057261, 1.550431], [1.753141, 4.748454, 2.382473], [-0.00379, 6.31982, 3.233193], [1.753121, 0.019607, 3.770964], [-0.005575, 1.614577, 12.981795], [-0.003794, 7.056695, 11.879325], [1.777717, 0.760825, 11.295853], [1.749461, 6.248846, 10.499074], [-0.003351, 0.023327, 9.649851], [-0.003358, 5.502183, 8.918049], [1.750851, 7.05747, 8.175035], [-0.002992, 0.831053, 7.326528], [-0.003795, 6.320803, 6.480773], [1.752743, 0.019195, 5.952326], [1.752668, 5.483808, 4.85757]]}, "relaxed_by_dft_angstrom": {"symbols": ["Co", "Co", "Co", "Co", "Co", "Co", "Co", "Co", "Co", "Co", "Co", "Co", "Co", "Co", "Co", "Co", "Co", "Co", "Co", "Co", "Co", "Co", "Co", "Co", "Co", "Co", "Co", "Co", "Co", "Co", "Co", "Co", "Co", "Co", "Co", "Co", "Co", "Co", "Co", "Co", "Co", "Co", "Co", "Co", "Co", "Co", "Co", "Co", "Co", "Co", "Co", "Co", "Co", "Co", "Co", "Co", "Co", "Co", "Co", "Co", "Co", "Co", "Co", "Co", "Co", "Co", "Co", "Co", "Co", "Co", "Co", "Co", "Co", "Co", "Co", "Co", "Co", "Ru", "Co", "Co", "Co", "Co", "Co", "Co", "Co", "Co", "Co", "Co"], "cell": [[7.0276, 0.0, 0.0], [0.0, 7.857096, 0.0], [-1.7569, -0.78571, 17.805987]], "positions": [[1.794431, 3.139289, 14.07889], [3.510353, 4.698313, 14.650681], [1.749418, 6.248985, 15.475022], [1.750303, 3.937524, 16.311847], [3.510107, 5.483509, 17.028282], [5.268919, -0.79054, 17.834668], [1.753321, 1.580861, 0.839108], [3.510033, 3.132521, 1.559089], [3.510364, 0.821335, 2.38381], [1.753495, 2.392722, 3.238557], [3.508838, 3.950795, 3.770815], [1.770087, 5.52293, 12.982847], [1.792685, 3.145497, 11.879807], [3.509769, 4.705224, 11.31653], [3.510182, 2.331009, 10.460767], [1.750054, 3.946498, 9.643416], [1.751969, 1.580488, 8.888067], [3.51022, 3.133003, 8.160939], [1.752464, 4.757751, 7.327739], [1.753746, 2.3954, 6.457168], [3.510275, 3.952949, 5.947632], [3.509852, 1.549251, 4.851765], [3.510445, 7.055939, 14.075624], [5.240617, 0.750228, 14.682135], [3.510113, 2.330217, 15.50932], [3.510136, -2.6e-05, 16.323481], [5.268805, 1.561948, 17.040767], [-0.003698, 3.144315, 17.843405], [3.50972, 5.511531, 0.838465], [5.266781, 7.060025, 1.553117], [5.266763, 4.752772, 2.388065], [3.508942, 6.321872, 3.241558], [5.267316, 0.019616, 3.76947], [3.510727, 1.572212, 12.982035], [3.509885, 7.064492, 11.881332], [5.240637, 0.758791, 11.279262], [5.270045, 6.249, 10.495226], [3.510169, 0.011127, 9.629789], [3.510248, 5.500354, 8.905136], [5.268581, 7.055117, 8.170661], [3.50996, 0.829322, 7.319831], [3.510512, 6.320854, 6.470538], [5.268162, 0.019571, 5.950086], [5.268625, 5.481595, 4.856419], [5.226169, 3.139367, 14.079095], [-0.003524, 4.667473, 14.591642], [5.270949, 6.248795, 15.47486], [5.270109, 3.937611, 16.311723], [-0.003572, 5.485039, 17.017607], [1.751252, -0.790334, 17.835], [5.266812, 1.582909, 0.841121], [-0.003758, 3.132118, 1.55876], [-0.004147, 0.821889, 2.383324], [5.266411, 2.393241, 3.242939], [-0.002739, 3.949884, 3.769577], [5.250045, 5.522391, 12.982106], [5.227183, 3.14553, 11.879797], [-0.00342, 4.674097, 11.3743], [-0.003922, 2.338009, 10.470113], [5.270122, 3.94665, 9.6435], [5.268357, 1.580357, 8.887651], [-0.003568, 3.133107, 8.16034], [5.268159, 4.757678, 7.327126], [5.266843, 2.395217, 6.457496], [-0.003581, 3.952105, 5.946803], [-0.003198, 1.550932, 4.852489], [-0.003814, 7.050937, 14.076984], [1.779795, 0.750341, 14.68184], [-0.003455, 2.337576, 15.496708], [-0.003457, 0.011104, 16.306673], [1.751439, 1.562117, 17.04113], [3.510171, 3.144298, 17.843348], [-0.003485, 5.511543, 0.837971], [1.753305, 7.058049, 1.551394], [1.753157, 4.752048, 2.38646], [-0.002939, 6.321697, 3.239085], [1.752456, 0.020784, 3.768829], [-0.004139, 1.600657, 12.982431], [-0.003745, 7.057579, 11.876371], [1.779569, 0.759117, 11.279445], [1.75002, 6.249207, 10.494933], [-0.003856, 0.022157, 9.644988], [-0.003744, 5.501349, 8.916869], [1.751922, 7.055423, 8.170687], [-0.003363, 0.828393, 7.321264], [-0.003471, 6.319707, 6.473544], [1.752348, 0.019145, 5.949442], [1.751787, 5.481963, 4.857262]]}}, {"cell": "Σ5(210) tilt boundary with one Ru", "site": "in place of one Co, 0.3 Å from site 2, 11 neighbours at 2.47–2.78 Å and the next at 3.02, +1.4 µB", "energy_from_the_grain_eV": -0.317, "dft_version": "0.2.0", "k_mesh": [5, 4, 2], "energy_eV": -452325.31593020516, "stress_GPa": [[0.8027, -0.0017, 0.0345], [-0.0017, 2.3944, 0.2944], [0.0345, 0.2944, -0.5402]], "total_site_moment_bohr_magnetons": 171.51, "start_made_by": "relaxation in the learned potential PET-OMat", "start_angstrom": {"symbols": ["Co", "Co", "Co", "Co", "Co", "Co", "Co", "Co", "Co", "Co", "Co", "Co", "Co", "Co", "Co", "Co", "Co", "Co", "Co", "Co", "Co", "Co", "Co", "Ru", "Co", "Co", "Co", "Co", "Co", "Co", "Co", "Co", "Co", "Co", "Co", "Co", "Co", "Co", "Co", "Co", "Co", "Co", "Co", "Co", "Co", "Co", "Co", "Co", "Co", "Co", "Co", "Co", "Co", "Co", "Co", "Co", "Co", "Co", "Co", "Co", "Co", "Co", "Co", "Co", "Co", "Co", "Co", "Co", "Co", "Co", "Co", "Co", "Co", "Co", "Co", "Co", "Co", "Co", "Co", "Co", "Co", "Co", "Co", "Co", "Co", "Co", "Co", "Co"], "cell": [[7.0276, 0.0, 0.0], [0.0, 7.857096, 0.0], [-1.7569, -0.78571, 17.805987]], "positions": [[1.753365, 3.141097, 14.071253], [3.505588, 4.667394, 14.633935], [1.752984, 6.213875, 15.5369], [1.753108, 3.907667, 16.314328], [3.521386, 5.466787, 17.030912], [5.266909, -0.806862, 17.82843], [1.751098, 1.56024, 0.830223], [3.509346, 3.11223, 1.557151], [3.508732, 0.8037, 2.382859], [1.751492, 2.375213, 3.230134], [3.510767, 3.934181, 3.775106], [1.753585, 5.482681, 12.976106], [1.753521, 3.174936, 11.865198], [3.528098, 4.717127, 11.348539], [3.515861, 2.350884, 10.489682], [1.753288, 3.973115, 9.646472], [1.753306, 1.601214, 8.900859], [3.511932, 3.152099, 8.174844], [1.752856, 4.776659, 7.332062], [1.752809, 2.410269, 6.465853], [3.513437, 3.964272, 5.956], [3.513912, 1.553709, 4.857227], [3.410746, 6.991997, 14.070925], [5.267045, 0.702912, 14.417894], [3.511419, 2.323572, 15.474619], [3.511384, -0.013871, 16.294934], [5.266997, 1.537361, 17.004337], [-0.004829, 3.117607, 17.834057], [3.509534, 5.490838, 0.836554], [5.268334, 7.042309, 1.555159], [5.266452, 4.731158, 2.381739], [3.508958, 6.304688, 3.230755], [5.266563, 0.007004, 3.774228], [3.408217, 1.627381, 12.948476], [3.4953, 7.093778, 11.89132], [5.266322, 0.785682, 11.412206], [5.267113, 6.287637, 10.505004], [3.520904, 0.043529, 9.655184], [3.513279, 5.527853, 8.916537], [5.267636, 7.077135, 8.174966], [3.511575, 0.846593, 7.335028], [3.510094, 6.336108, 6.478519], [5.267136, 0.034369, 5.955243], [5.266269, 5.482141, 4.858335], [5.266871, 3.18113, 14.065063], [0.000818, 4.667095, 14.633914], [5.266925, 6.222311, 15.46271], [5.266864, 3.917547, 16.315115], [-0.015208, 5.466979, 17.031649], [1.752733, -0.803171, 17.838886], [5.268441, 1.559843, 0.82998], [-0.003656, 3.107896, 1.544536], [-0.002711, 0.800713, 2.379254], [5.268232, 2.375163, 3.224559], [-0.004517, 3.933363, 3.771519], [5.266791, 5.572177, 12.987848], [5.267118, 3.145347, 11.886215], [-0.022754, 4.717147, 11.348966], [-0.009351, 2.35138, 10.489465], [5.267458, 3.975616, 9.656465], [5.267332, 1.597306, 8.91907], [-0.00471, 3.152149, 8.173795], [5.268312, 4.775297, 7.335239], [5.267468, 2.405833, 6.482588], [-0.005425, 3.964293, 5.952996], [-0.006322, 1.551538, 4.857306], [0.095973, 6.991173, 14.070877], [1.753139, 0.762232, 14.674254], [-0.005001, 2.323607, 15.474318], [-0.005124, -0.013384, 16.29491], [1.753189, 1.540421, 17.03025], [3.510782, 3.117683, 17.834571], [-0.003829, 5.48839, 0.840518], [1.751188, 7.042853, 1.556843], [1.753474, 4.729974, 2.381457], [-0.00317, 6.304927, 3.236838], [1.753429, 0.007568, 3.778712], [0.097906, 1.628018, 12.948389], [0.011043, 7.095005, 11.891638], [1.752954, 0.784558, 11.278546], [1.752689, 6.268703, 10.503001], [-0.014093, 0.043759, 9.655165], [-0.006386, 5.527882, 8.916321], [1.753424, 7.078959, 8.185067], [-0.00427, 0.845817, 7.334819], [-0.003715, 6.336419, 6.475561], [1.754623, 0.03412, 5.960481], [1.755097, 5.479549, 4.85845]]}, "relaxed_by_dft_angstrom": {"symbols": ["Co", "Co", "Co", "Co", "Co", "Co", "Co", "Co", "Co", "Co", "Co", "Co", "Co", "Co", "Co", "Co", "Co", "Co", "Co", "Co", "Co", "Co", "Co", "Ru", "Co", "Co", "Co", "Co", "Co", "Co", "Co", "Co", "Co", "Co", "Co", "Co", "Co", "Co", "Co", "Co", "Co", "Co", "Co", "Co", "Co", "Co", "Co", "Co", "Co", "Co", "Co", "Co", "Co", "Co", "Co", "Co", "Co", "Co", "Co", "Co", "Co", "Co", "Co", "Co", "Co", "Co", "Co", "Co", "Co", "Co", "Co", "Co", "Co", "Co", "Co", "Co", "Co", "Co", "Co", "Co", "Co", "Co", "Co", "Co", "Co", "Co", "Co", "Co"], "cell": [[7.0276, 0.0, 0.0], [0.0, 7.857096, 0.0], [-1.7569, -0.78571, 17.805987]], "positions": [[1.753528, 3.128603, 14.075494], [3.497005, 4.658848, 14.645878], [1.753342, 6.205746, 15.569117], [1.753295, 3.895724, 16.322454], [3.526387, 5.45747, 17.036938], [5.267172, -0.812252, 17.833388], [1.752294, 1.559615, 0.833678], [3.510135, 3.110507, 1.554869], [3.509602, 0.807306, 2.392216], [1.749606, 2.3737, 3.234016], [3.509453, 3.92984, 3.772883], [1.753338, 5.473214, 12.961642], [1.753144, 3.20199, 11.865938], [3.537916, 4.735196, 11.343948], [3.506284, 2.359031, 10.490726], [1.752948, 3.982734, 9.642272], [1.753214, 1.602683, 8.900726], [3.510884, 3.154192, 8.171514], [1.75296, 4.778876, 7.325157], [1.753155, 2.409568, 6.464577], [3.513929, 3.965465, 5.953129], [3.51087, 1.551336, 4.855844], [3.365746, 6.980094, 14.07242], [5.267411, 0.669594, 14.364623], [3.515865, 2.312716, 15.481207], [3.519066, -0.021982, 16.30024], [5.267202, 1.526644, 17.009155], [-0.005948, 3.113488, 17.838496], [3.510131, 5.489439, 0.836385], [5.268049, 7.04047, 1.557375], [5.266202, 4.731222, 2.388499], [3.509173, 6.305789, 3.243481], [5.268167, 0.004735, 3.774001], [3.406349, 1.65066, 12.932558], [3.533818, 7.120905, 11.900353], [5.266596, 0.809924, 11.348999], [5.266882, 6.291376, 10.484675], [3.513942, 0.04453, 9.648522], [3.507927, 5.528955, 8.914453], [5.26717, 7.07968, 8.171838], [3.510937, 0.847465, 7.333109], [3.511427, 6.336968, 6.472243], [5.267186, 0.036687, 5.953524], [5.266851, 5.478662, 4.855982], [5.267112, 3.173895, 14.071727], [0.009849, 4.658999, 14.646215], [5.267173, 6.201506, 15.454151], [5.267072, 3.911249, 16.319432], [-0.019827, 5.457656, 17.037814], [1.75317, -0.801892, 17.8495], [5.26789, 1.559397, 0.833736], [-0.003862, 3.106923, 1.546181], [-0.003324, 0.799203, 2.379664], [5.270274, 2.374259, 3.233392], [-0.003433, 3.930497, 3.771848], [5.266877, 5.577665, 13.005178], [5.266933, 3.150809, 11.892651], [-0.031457, 4.735416, 11.344868], [1e-06, 2.358895, 10.490698], [5.267169, 3.971953, 9.654729], [5.267061, 1.601618, 8.915336], [-0.004249, 3.154169, 8.171593], [5.26752, 4.777802, 7.336005], [5.26738, 2.407378, 6.473586], [-0.007324, 3.965874, 5.952203], [-0.004366, 1.550999, 4.856097], [0.141214, 6.979927, 14.072262], [1.753419, 0.766575, 14.677255], [-0.009274, 2.312879, 15.480906], [-0.012375, -0.021901, 16.300131], [1.753195, 1.530046, 17.029715], [3.512423, 3.113599, 17.838759], [-0.003844, 5.484968, 0.845066], [1.75204, 7.041262, 1.55903], [1.753765, 4.730607, 2.387017], [-0.003142, 6.303614, 3.241611], [1.75179, 0.005279, 3.777899], [0.100012, 1.651221, 12.932405], [-0.02808, 7.121157, 11.900524], [1.753176, 0.784054, 11.282995], [1.753025, 6.283092, 10.521425], [-0.007538, 0.044413, 9.648917], [-0.001483, 5.529121, 8.914804], [1.753151, 7.078002, 8.182249], [-0.004279, 0.847629, 7.333181], [-0.004531, 6.337544, 6.471715], [1.753383, 0.034302, 5.958744], [1.753566, 5.476387, 4.856459]]}}, {"cell": "Σ5(210) tilt boundary with one Ru", "site": "in place of one Co, 0.1 Å from site 4, 12 neighbours at 2.46–2.59 Å and the next at 3.35, +1.1 µB", "energy_from_the_grain_eV": -0.034, "dft_version": "0.2.0", "k_mesh": [5, 4, 2], "energy_eV": -452325.0303180025, "stress_GPa": [[0.6682, -0.0027, 0.0315], [-0.0027, 2.3344, -0.0045], [0.0315, -0.0045, -0.7102]], "total_site_moment_bohr_magnetons": 171.12, "start_made_by": "relaxation in the learned potential PET-OMat", "start_angstrom": {"symbols": ["Co", "Co", "Ru", "Co", "Co", "Co", "Co", "Co", "Co", "Co", "Co", "Co", "Co", "Co", "Co", "Co", "Co", "Co", "Co", "Co", "Co", "Co", "Co", "Co", "Co", "Co", "Co", "Co", "Co", "Co", "Co", "Co", "Co", "Co", "Co", "Co", "Co", "Co", "Co", "Co", "Co", "Co", "Co", "Co", "Co", "Co", "Co", "Co", "Co", "Co", "Co", "Co", "Co", "Co", "Co", "Co", "Co", "Co", "Co", "Co", "Co", "Co", "Co", "Co", "Co", "Co", "Co", "Co", "Co", "Co", "Co", "Co", "Co", "Co", "Co", "Co", "Co", "Co", "Co", "Co", "Co", "Co", "Co", "Co", "Co", "Co", "Co", "Co"], "cell": [[7.0276, 0.0, 0.0], [0.0, 7.857096, 0.0], [-1.7569, -0.78571, 17.805987]], "positions": [[1.752183, 3.174311, 14.06654], [3.550825, 4.682671, 14.582465], [1.753205, 6.2645, 15.432839], [1.753335, 3.917244, 16.317248], [3.530185, 5.475839, 17.044621], [5.266589, -0.788252, 17.83902], [1.751549, 1.572797, 0.837878], [3.509685, 3.121492, 1.550063], [3.510182, 0.814386, 2.386519], [1.752717, 2.384878, 3.237466], [3.509816, 3.941649, 3.774291], [1.752185, 5.535517, 12.937938], [1.752963, 3.124328, 11.88127], [3.506808, 4.688067, 11.349563], [3.511571, 2.322593, 10.500284], [1.753736, 3.948536, 9.658286], [1.753637, 1.576377, 8.917769], [3.509714, 3.130407, 8.179619], [1.754125, 4.756914, 7.335607], [1.753454, 2.3922, 6.481023], [3.510816, 3.947874, 5.956625], [3.510818, 1.550701, 4.862403], [3.574991, 7.095635, 14.034648], [5.266732, 0.786864, 14.65836], [3.49892, 2.335341, 15.468876], [3.525775, 0.026512, 16.302513], [5.266985, 1.568838, 17.031109], [-0.005849, 3.132034, 17.832105], [3.509782, 5.50312, 0.837203], [5.268689, 7.054483, 1.559565], [5.266154, 4.739908, 2.380928], [3.509789, 6.312943, 3.232331], [5.265834, 0.014441, 3.779136], [3.520223, 1.612752, 12.978184], [3.508232, 7.056302, 11.865248], [5.266243, 0.758843, 11.35156], [5.266901, 6.250708, 10.492455], [3.510194, 0.023759, 9.650912], [3.510243, 5.505192, 8.912899], [5.267662, 7.059076, 8.176985], [3.510398, 0.829274, 7.33453], [3.510013, 6.320833, 6.478406], [5.267838, 0.020607, 5.958647], [5.265924, 5.47689, 4.859212], [5.268272, 3.110783, 14.064116], [-0.044642, 4.683965, 14.586943], [5.266357, 6.257199, 15.484179], [5.26665, 3.93246, 16.293086], [-0.023858, 5.475909, 17.044298], [1.753158, -0.788325, 17.853465], [5.268057, 1.572685, 0.838171], [-0.003973, 3.122254, 1.562613], [-0.003892, 0.813029, 2.387958], [5.266736, 2.385316, 3.23761], [-0.003681, 3.945174, 3.777729], [5.26831, 5.517948, 12.964875], [5.26752, 3.135676, 11.878306], [-0.001355, 4.688299, 11.347359], [-0.005163, 2.32204, 10.500162], [5.266878, 3.949284, 9.652749], [5.267222, 1.577128, 8.915391], [-0.002568, 3.130042, 8.180525], [5.266962, 4.757113, 7.334107], [5.266897, 2.392315, 6.48115], [-0.002741, 3.947876, 5.958954], [-0.003329, 1.550489, 4.861446], [-0.068283, 7.095895, 14.035425], [1.753568, 0.794132, 14.563378], [0.007119, 2.334422, 15.469733], [-0.019548, 0.025198, 16.302546], [1.752971, 1.548844, 17.016262], [3.511583, 3.131395, 17.832172], [-0.00416, 5.496562, 0.842976], [1.75074, 7.054503, 1.558921], [1.753549, 4.740055, 2.380984], [-0.004071, 6.312975, 3.238097], [1.754499, 0.014235, 3.778105], [-0.013878, 1.611863, 12.978126], [-0.00173, 7.056889, 11.865473], [1.752923, 0.759097, 11.357603], [1.753096, 6.253801, 10.483387], [-0.003108, 0.023683, 9.650799], [-0.003364, 5.504993, 8.912137], [1.753513, 7.060586, 8.174096], [-0.002846, 0.829694, 7.334192], [-0.003436, 6.320389, 6.476601], [1.754017, 0.021451, 5.957007], [1.755115, 5.476755, 4.859822]]}, "relaxed_by_dft_angstrom": {"symbols": ["Co", "Co", "Ru", "Co", "Co", "Co", "Co", "Co", "Co", "Co", "Co", "Co", "Co", "Co", "Co", "Co", "Co", "Co", "Co", "Co", "Co", "Co", "Co", "Co", "Co", "Co", "Co", "Co", "Co", "Co", "Co", "Co", "Co", "Co", "Co", "Co", "Co", "Co", "Co", "Co", "Co", "Co", "Co", "Co", "Co", "Co", "Co", "Co", "Co", "Co", "Co", "Co", "Co", "Co", "Co", "Co", "Co", "Co", "Co", "Co", "Co", "Co", "Co", "Co", "Co", "Co", "Co", "Co", "Co", "Co", "Co", "Co", "Co", "Co", "Co", "Co", "Co", "Co", "Co", "Co", "Co", "Co", "Co", "Co", "Co", "Co", "Co", "Co"], "cell": [[7.0276, 0.0, 0.0], [0.0, 7.857096, 0.0], [-1.7569, -0.78571, 17.805987]], "positions": [[1.753227, 3.192951, 14.062348], [3.568524, 4.678287, 14.567843], [1.753439, 6.255824, 15.410013], [1.753173, 3.905957, 16.322474], [3.536584, 5.470602, 17.050475], [5.266765, -0.784528, 17.847217], [1.751462, 1.575122, 0.845513], [3.509928, 3.123111, 1.551811], [3.510064, 0.816105, 2.39518], [1.753448, 2.386622, 3.247558], [3.510297, 3.940992, 3.777251], [1.752864, 5.548461, 12.930697], [1.753473, 3.113723, 11.877033], [3.498395, 4.682337, 11.338531], [3.516974, 2.316961, 10.496012], [1.753187, 3.940671, 9.655381], [1.753144, 1.573813, 8.915585], [3.510734, 3.128708, 8.178563], [1.75361, 4.757641, 7.33452], [1.753894, 2.393434, 6.478061], [3.509619, 3.948758, 5.957407], [3.511071, 1.550571, 4.864492], [3.602272, 7.109182, 14.031938], [5.267146, 0.796952, 14.670837], [3.496292, 2.336369, 15.468697], [3.529424, 0.031071, 16.311386], [5.266936, 1.571777, 17.036029], [-0.005379, 3.132909, 17.836841], [3.510019, 5.504386, 0.837059], [5.268548, 7.055963, 1.561682], [5.264682, 4.741444, 2.387693], [3.510275, 6.313546, 3.238404], [5.266893, 0.012664, 3.780853], [3.515693, 1.61533, 12.979823], [3.49141, 7.053216, 11.85844], [5.266858, 0.749542, 11.370483], [5.267381, 6.248519, 10.499954], [3.513411, 0.018726, 9.645797], [3.513302, 5.502625, 8.908014], [5.267247, 7.057531, 8.175738], [3.509777, 0.829786, 7.332872], [3.509857, 6.321548, 6.473057], [5.266633, 0.021195, 5.958887], [5.265981, 5.476575, 4.860609], [5.267088, 3.102379, 14.061295], [-0.062139, 4.677768, 14.567295], [5.267016, 6.257233, 15.498417], [5.266883, 3.927563, 16.295456], [-0.03031, 5.470423, 17.049864], [1.753266, -0.785202, 17.86387], [5.268515, 1.575213, 0.845247], [-0.003663, 3.123253, 1.565853], [-0.003991, 0.816547, 2.396654], [5.266342, 2.386455, 3.246608], [-0.004288, 3.944213, 3.779021], [5.267008, 5.523337, 12.945823], [5.266498, 3.143341, 11.878068], [0.007948, 4.681864, 11.339983], [-0.010531, 2.317236, 10.496825], [5.267102, 3.947523, 9.648238], [5.267314, 1.572196, 8.914415], [-0.003875, 3.128558, 8.179418], [5.267156, 4.756603, 7.330255], [5.267147, 2.39244, 6.480527], [-0.002678, 3.947904, 5.959119], [-0.00429, 1.550646, 4.863666], [-0.095645, 7.108905, 14.032555], [1.753241, 0.805379, 14.559677], [0.010114, 2.336134, 15.468268], [-0.023213, 0.031484, 16.31183], [1.753145, 1.542251, 17.024344], [3.511719, 3.133103, 17.837172], [-0.00373, 5.499292, 0.845331], [1.751411, 7.055416, 1.560639], [1.755197, 4.741272, 2.387903], [-0.004102, 6.314333, 3.244311], [1.752953, 0.01194, 3.778813], [-0.009349, 1.614936, 12.979465], [0.015003, 7.053489, 11.858953], [1.753323, 0.761752, 11.345806], [1.752923, 6.248085, 10.463938], [-0.006868, 0.018805, 9.646161], [-0.006649, 5.502284, 8.907905], [1.753354, 7.061736, 8.169343], [-0.002907, 0.829186, 7.332183], [-0.002821, 6.321306, 6.472663], [1.754047, 0.023732, 5.955475], [1.754664, 5.476166, 4.860469]]}}, {"cell": "clean Σ5(310) tilt boundary", "dft_version": "0.2.0", "k_mesh": [5, 4, 2], "energy_eV": -492618.604804432, "stress_GPa": [[0.0488, 0.0481, -0.0132], [0.0481, 1.1617, 0.0395], [-0.0132, 0.0395, 0.5342]], "total_site_moment_bohr_magnetons": 187.54, "start_made_by": "relaxation in the learned potential PET-OMat", "start_angstrom": {"symbols": ["Co", "Co", "Co", "Co", "Co", "Co", "Co", "Co", "Co", "Co", "Co", "Co", "Co", "Co", "Co", "Co", "Co", "Co", "Co", "Co", "Co", "Co", "Co", "Co", "Co", "Co", "Co", "Co", "Co", "Co", "Co", "Co", "Co", "Co", "Co", "Co", "Co", "Co", "Co", "Co", "Co", "Co", "Co", "Co", "Co", "Co", "Co", "Co", "Co", "Co", "Co", "Co", "Co", "Co", "Co", "Co", "Co", "Co", "Co", "Co", "Co", "Co", "Co", "Co", "Co", "Co", "Co", "Co", "Co", "Co", "Co", "Co", "Co", "Co", "Co", "Co", "Co", "Co", "Co", "Co", "Co", "Co", "Co", "Co", "Co", "Co", "Co", "Co", "Co", "Co", "Co", "Co", "Co", "Co", "Co", "Co"], "cell": [[3.5138, 5.555806, 0.0], [-7.0276, 5.555806, 0.0], [0.0, 1.111161, 18.178242]], "positions": [[-2.636704, 10.810594, 14.196378], [-0.879789, 6.961, 14.578898], [-2.636742, 8.63243, 15.111154], [-4.393464, 4.709042, 15.663759], [-6.150515, 6.427801, 16.287619], [-0.879741, 8.071929, 16.793511], [-2.636578, 9.732866, 17.362056], [-4.393451, 5.840292, 17.896879], [-2.637217, 6.413641, 0.308053], [-0.88029, 8.076872, 0.842876], [-2.637127, 9.737809, 1.411421], [-0.880153, 5.826131, 1.917313], [-2.637203, 7.544891, 2.541173], [-0.880126, 9.177308, 3.093778], [-6.150879, 5.292933, 3.626034], [-0.880163, 6.999144, 4.008554], [-2.636998, 7.456499, 13.091003], [-0.879883, 9.191153, 13.092301], [-2.636728, 10.813626, 11.986656], [-0.880039, 6.962441, 11.600728], [-2.63668, 8.631593, 11.071899], [-4.393859, 4.705992, 10.527777], [-2.637061, 6.431985, 9.886999], [-0.880114, 8.075699, 9.394376], [-2.636754, 9.734039, 8.810556], [-4.393606, 5.821948, 8.317933], [-2.636809, 7.547941, 7.677155], [-0.880188, 9.178145, 7.133033], [-6.150629, 5.291491, 6.604204], [-0.88014, 6.996112, 6.218275], [-2.636985, 8.618585, 5.112631], [-4.39367, 4.797433, 5.113929], [0.877096, 5.254789, 14.196378], [-4.393589, 6.961, 14.578898], [0.877058, 3.076624, 15.111154], [-4.393464, 10.264847, 15.663759], [0.877085, 6.427801, 16.287619], [-4.393541, 8.071929, 16.793511], [0.877222, 4.177061, 17.362056], [2.634149, 5.840292, 17.896879], [-6.151017, 6.413641, 0.308053], [-4.39409, 8.076872, 0.842876], [0.876673, 4.182003, 1.411421], [-4.393953, 5.826131, 1.917313], [0.876597, 1.989085, 2.541173], [-4.393926, 9.177308, 3.093778], [0.876721, 5.292933, 3.626034], [-4.393963, 6.999144, 4.008554], [-6.150798, 7.456499, 13.091003], [-4.393683, 9.191153, 13.092301], [0.877072, 5.257821, 11.986656], [-4.393839, 6.962441, 11.600728], [0.87712, 3.075787, 11.071899], [-4.393859, 10.261798, 10.527777], [-6.150861, 6.431985, 9.886999], [-4.393914, 8.075699, 9.394376], [0.877046, 4.178233, 8.810556], [2.633994, 5.821948, 8.317933], [0.876991, 1.992135, 7.677155], [-4.393988, 9.178145, 7.133033], [0.876971, 5.291491, 6.604204], [-4.39394, 6.996112, 6.218275], [0.876815, 3.062779, 5.112631], [2.63393, 4.797433, 5.113929], [-2.636704, 5.254789, 14.196378], [2.634011, 6.961, 14.578898], [-2.636742, 3.076624, 15.111154], [-0.879664, 4.709042, 15.663759], [-2.636715, 6.427801, 16.287619], [-0.879741, 2.516124, 16.793511], [-2.636578, 4.177061, 17.362056], [-0.879651, 5.840292, 17.896879], [0.876583, 6.413641, 0.308053], [-0.88029, 2.521066, 0.842876], [-2.637127, 4.182003, 1.411421], [2.633647, 5.826131, 1.917313], [0.876597, 7.544891, 2.541173], [-0.880126, 3.621503, 3.093778], [-2.637079, 5.292933, 3.626034], [-0.880163, 1.443338, 4.008554], [0.876802, 7.456499, 13.091003], [-0.879883, 3.635347, 13.092301], [-2.636728, 5.257821, 11.986656], [2.633761, 6.962441, 11.600728], [-2.63668, 3.075787, 11.071899], [-0.880059, 4.705992, 10.527777], [0.876739, 6.431985, 9.886999], [-0.880114, 2.519893, 9.394376], [-2.636754, 4.178233, 8.810556], [-0.879806, 5.821948, 8.317933], [0.876991, 7.547941, 7.677155], [-0.880188, 3.62234, 7.133033], [-2.636829, 5.291491, 6.604204], [-0.88014, 1.440306, 6.218275], [-2.636985, 3.062779, 5.112631], [-0.87987, 4.797433, 5.113929]]}, "relaxed_by_dft_angstrom": {"symbols": ["Co", "Co", "Co", "Co", "Co", "Co", "Co", "Co", "Co", "Co", "Co", "Co", "Co", "Co", "Co", "Co", "Co", "Co", "Co", "Co", "Co", "Co", "Co", "Co", "Co", "Co", "Co", "Co", "Co", "Co", "Co", "Co", "Co", "Co", "Co", "Co", "Co", "Co", "Co", "Co", "Co", "Co", "Co", "Co", "Co", "Co", "Co", "Co", "Co", "Co", "Co", "Co", "Co", "Co", "Co", "Co", "Co", "Co", "Co", "Co", "Co", "Co", "Co", "Co", "Co", "Co", "Co", "Co", "Co", "Co", "Co", "Co", "Co", "Co", "Co", "Co", "Co", "Co", "Co", "Co", "Co", "Co", "Co", "Co", "Co", "Co", "Co", "Co", "Co", "Co", "Co", "Co", "Co", "Co", "Co", "Co"], "cell": [[3.5138, 5.555806, 0.0], [-7.0276, 5.555806, 0.0], [0.0, 1.111161, 18.178242]], "positions": [[-2.636446, 10.809522, 14.195969], [-0.879503, 6.940236, 14.581838], [-2.636291, 8.62345, 15.123669], [-4.393398, 4.700156, 15.673595], [-6.150312, 6.422511, 16.290955], [-0.879608, 8.066246, 16.784538], [-2.636683, 9.733011, 17.356532], [-4.393758, 5.841734, 17.901857], [-2.63691, 6.412199, 0.303075], [-0.880185, 8.076727, 0.8484], [-2.63726, 9.743492, 1.420394], [-0.880355, 5.831422, 1.913977], [-2.63727, 7.553777, 2.531337], [-0.880577, 9.186288, 3.081263], [-6.151165, 5.313697, 3.623094], [-0.880422, 7.000217, 4.008963], [-2.636435, 7.434305, 13.09108], [-0.879287, 9.23445, 13.08801], [-2.636367, 10.818494, 11.985196], [-0.879501, 6.948737, 11.59576], [-2.636293, 8.628003, 11.05985], [-4.393476, 4.69969, 10.51775], [-2.636699, 6.430099, 9.886192], [-0.87992, 8.073597, 9.393431], [-2.636948, 9.736141, 8.811501], [-4.393969, 5.823833, 8.31874], [-2.637192, 7.554242, 7.687182], [-0.880575, 9.181736, 7.145081], [-6.151167, 5.305195, 6.609172], [-0.8805, 6.991244, 6.219736], [-2.637581, 8.575288, 5.116922], [-4.394232, 4.819628, 5.113852], [0.877354, 5.253716, 14.195969], [-4.393303, 6.940236, 14.581838], [0.877509, 3.067644, 15.123669], [-4.393398, 10.255962, 15.673595], [0.877288, 6.422511, 16.290955], [-4.393408, 8.066246, 16.784538], [0.877117, 4.177205, 17.356532], [2.633842, 5.841734, 17.901857], [-6.15071, 6.412199, 0.303075], [-4.393985, 8.076727, 0.8484], [0.87654, 4.187686, 1.420394], [-4.394155, 5.831422, 1.913977], [0.87653, 1.997971, 2.531337], [-4.394377, 9.186288, 3.081263], [0.876435, 5.313697, 3.623094], [-4.394222, 7.000217, 4.008963], [-6.150235, 7.434305, 13.09108], [-4.393087, 9.23445, 13.08801], [0.877433, 5.262688, 11.985196], [-4.393301, 6.948737, 11.59576], [0.877507, 3.072197, 11.05985], [-4.393476, 10.255496, 10.51775], [-6.150499, 6.430099, 9.886192], [-4.39372, 8.073597, 9.393431], [0.876852, 4.180335, 8.811501], [2.633631, 5.823833, 8.31874], [0.876608, 1.998436, 7.687182], [-4.394375, 9.181736, 7.145081], [0.876433, 5.305195, 6.609172], [-4.3943, 6.991244, 6.219736], [0.876219, 3.019482, 5.116922], [2.633368, 4.819628, 5.113852], [-2.636446, 5.253716, 14.195969], [2.634297, 6.940236, 14.581838], [-2.636291, 3.067644, 15.123669], [-0.879598, 4.700156, 15.673595], [-2.636512, 6.422511, 16.290955], [-0.879608, 2.51044, 16.784538], [-2.636683, 4.177205, 17.356532], [-0.879958, 5.841734, 17.901857], [0.87689, 6.412199, 0.303075], [-0.880185, 2.520921, 0.8484], [-2.63726, 4.187686, 1.420394], [2.633445, 5.831422, 1.913977], [0.87653, 7.553777, 2.531337], [-0.880577, 3.630482, 3.081263], [-2.637365, 5.313697, 3.623094], [-0.880422, 1.444411, 4.008963], [0.877365, 7.434305, 13.09108], [-0.879287, 3.678644, 13.08801], [-2.636367, 5.262688, 11.985196], [2.634299, 6.948737, 11.59576], [-2.636293, 3.072197, 11.05985], [-0.879676, 4.69969, 10.51775], [0.877101, 6.430099, 9.886192], [-0.87992, 2.517791, 9.393431], [-2.636948, 4.180335, 8.811501], [-0.880169, 5.823833, 8.31874], [0.876608, 7.554242, 7.687182], [-0.880575, 3.62593, 7.145081], [-2.637367, 5.305195, 6.609172], [-0.8805, 1.435438, 6.219736], [-2.637581, 3.019482, 5.116922], [-0.880432, 4.819628, 5.113852]]}}, {"cell": "Σ5(310) tilt boundary with one Ru", "site": "in place of one Co, 0.0 Å from site 2, 14 neighbours at 2.57–2.78 Å and the next at 3.51, +1.5 µB", "energy_from_the_grain_eV": -0.666, "dft_version": "0.2.0", "k_mesh": [5, 4, 2], "energy_eV": -493377.84708263614, "stress_GPa": [[-0.4448, 0.0382, -0.0015], [0.0382, 0.6089, 0.0145], [-0.0015, 0.0145, 0.0698]], "total_site_moment_bohr_magnetons": 187.09, "start_made_by": "relaxation in the learned potential PET-OMat", "start_angstrom": {"symbols": ["Co", "Co", "Co", "Co", "Co", "Co", "Co", "Co", "Co", "Co", "Co", "Co", "Co", "Co", "Co", "Co", "Co", "Co", "Co", "Co", "Co", "Co", "Co", "Co", "Co", "Co", "Co", "Co", "Co", "Co", "Co", "Co", "Co", "Co", "Co", "Co", "Co", "Co", "Co", "Co", "Co", "Co", "Co", "Co", "Co", "Co", "Co", "Co", "Co", "Co", "Co", "Co", "Co", "Co", "Co", "Co", "Co", "Co", "Co", "Co", "Co", "Co", "Co", "Co", "Co", "Co", "Co", "Co", "Co", "Co", "Co", "Co", "Co", "Co", "Co", "Co", "Co", "Co", "Co", "Co", "Co", "Ru", "Co", "Co", "Co", "Co", "Co", "Co", "Co", "Co", "Co", "Co", "Co", "Co", "Co", "Co"], "cell": [[3.5138, 5.555806, 0.0], [-7.0276, 5.555806, 0.0], [0.0, 1.111161, 18.178242]], "positions": [[-2.63099, 10.804573, 14.203739], [-0.886349, 6.924483, 14.584324], [-2.631629, 8.619036, 15.137539], [-4.401514, 4.701835, 15.70045], [-6.148202, 6.424602, 16.30381], [-0.880562, 8.062361, 16.794205], [-2.635839, 9.732898, 17.374378], [-4.394267, 5.844677, 17.917981], [-2.635865, 6.414417, 0.317048], [-0.879094, 8.078771, 0.858036], [-2.636585, 9.747894, 1.430448], [-0.878801, 5.834705, 1.92217], [-2.636021, 7.559463, 2.539091], [-0.879217, 9.191489, 3.087828], [-6.150756, 5.319987, 3.629681], [-0.878949, 7.005679, 4.013338], [-2.647953, 7.440741, 13.095544], [-0.873777, 9.220795, 13.093768], [-2.629814, 10.813725, 11.988223], [-0.886073, 6.934289, 11.60193], [-2.630682, 8.624565, 11.055509], [-4.401252, 4.703014, 10.50096], [-2.636606, 6.431369, 9.876728], [-0.880601, 8.072046, 9.393571], [-2.634744, 9.739111, 8.803914], [-4.393813, 5.828962, 8.312236], [-2.635457, 7.559755, 7.681628], [-0.877856, 9.186259, 7.144908], [-6.151315, 5.312187, 6.607399], [-0.875861, 6.996508, 6.221823], [-2.636376, 8.580794, 5.119629], [-4.393484, 4.826096, 5.116714], [0.910466, 5.265898, 14.211904], [-4.395605, 6.948398, 14.60884], [0.892492, 3.072479, 15.143212], [-4.379826, 10.260073, 15.69586], [0.877418, 6.423578, 16.302748], [-4.39087, 8.069224, 16.801491], [0.877399, 4.181091, 17.366541], [2.63515, 5.846721, 17.913717], [-6.150821, 6.41673, 0.312685], [-4.394178, 8.081274, 0.86048], [0.877856, 4.191722, 1.428905], [-4.394274, 5.836154, 1.923768], [0.876552, 2.003593, 2.539179], [-4.393331, 9.191732, 3.08804], [0.876187, 5.319264, 3.628188], [-4.39301, 7.006476, 4.013068], [-6.129597, 7.411559, 13.094881], [-4.398737, 9.234439, 13.094021], [0.911657, 5.275011, 11.97869], [-4.395142, 6.958855, 11.576789], [0.892807, 3.078388, 11.049821], [-4.378502, 10.260851, 10.505852], [-6.147648, 6.434512, 9.883811], [-4.390155, 8.079738, 9.385654], [0.877991, 4.187193, 8.812537], [2.635583, 5.831089, 8.317632], [0.876711, 2.005753, 7.688533], [-4.393802, 9.188534, 7.143026], [0.877602, 5.311536, 6.609731], [-4.394826, 6.998415, 6.220966], [0.877152, 3.024916, 5.118713], [2.633024, 4.826977, 5.115714], [-2.672023, 5.268345, 14.209683], [2.644728, 6.943524, 14.600441], [-2.653008, 3.066515, 15.139584], [-0.882545, 4.707784, 15.685858], [-2.636965, 6.421369, 16.30991], [-0.879147, 2.515136, 16.790482], [-2.636706, 4.178211, 17.367289], [-0.879348, 5.842794, 17.913969], [0.878254, 6.415317, 0.312328], [-0.879594, 2.524318, 0.856706], [-2.636573, 4.190884, 1.429369], [2.634272, 5.835744, 1.923111], [0.877237, 7.558481, 2.537703], [-0.879947, 3.635699, 3.086743], [-2.636459, 5.319677, 3.62886], [-0.88019, 1.450823, 4.013642], [0.86977, 7.412591, 13.095142], [-0.877206, 3.73654, 13.091754], [-2.670803, 5.278269, 11.980564], [2.644718, 6.953413, 11.586051], [-2.652719, 3.072396, 11.053871], [-0.882111, 4.709171, 10.515775], [0.877439, 6.433374, 9.88493], [-0.878979, 2.52562, 9.397732], [-2.636034, 4.184661, 8.811286], [-0.878827, 5.82725, 8.3161], [0.87897, 7.560451, 7.688872], [-0.879096, 3.631904, 7.147204], [-2.636636, 5.311402, 6.607893], [-0.879159, 1.441968, 6.22219], [-2.636369, 3.024946, 5.119739], [-0.879379, 4.824976, 5.117176]]}, "relaxed_by_dft_angstrom": {"symbols": ["Co", "Co", "Co", "Co", "Co", "Co", "Co", "Co", "Co", "Co", "Co", "Co", "Co", "Co", "Co", "Co", "Co", "Co", "Co", "Co", "Co", "Co", "Co", "Co", "Co", "Co", "Co", "Co", "Co", "Co", "Co", "Co", "Co", "Co", "Co", "Co", "Co", "Co", "Co", "Co", "Co", "Co", "Co", "Co", "Co", "Co", "Co", "Co", "Co", "Co", "Co", "Co", "Co", "Co", "Co", "Co", "Co", "Co", "Co", "Co", "Co", "Co", "Co", "Co", "Co", "Co", "Co", "Co", "Co", "Co", "Co", "Co", "Co", "Co", "Co", "Co", "Co", "Co", "Co", "Co", "Co", "Ru", "Co", "Co", "Co", "Co", "Co", "Co", "Co", "Co", "Co", "Co", "Co", "Co", "Co", "Co"], "cell": [[3.5138, 5.555806, 0.0], [-7.0276, 5.555806, 0.0], [0.0, 1.111161, 18.178242]], "positions": [[-2.62644, 10.802305, 14.205218], [-0.889068, 6.932039, 14.584631], [-2.63226, 8.619878, 15.140932], [-4.400155, 4.701564, 15.700688], [-6.146727, 6.425893, 16.306076], [-0.880778, 8.064257, 16.797868], [-2.634831, 9.734393, 17.37518], [-4.392944, 5.844207, 17.917188], [-2.635792, 6.415305, 0.317216], [-0.878107, 8.079564, 0.858366], [-2.636281, 9.748351, 1.431133], [-0.877676, 5.834451, 1.921899], [-2.634964, 7.559028, 2.539118], [-0.879262, 9.191273, 3.088891], [-6.149949, 5.31943, 3.631009], [-0.879747, 7.005747, 4.014118], [-2.651766, 7.445698, 13.09582], [-0.870849, 9.226216, 13.092886], [-2.626973, 10.811218, 11.985958], [-0.888716, 6.939734, 11.603231], [-2.632048, 8.624172, 11.052372], [-4.400563, 4.700628, 10.500511], [-2.637697, 6.43166, 9.87576], [-0.881651, 8.071461, 9.389713], [-2.634739, 9.738312, 8.800959], [-4.392647, 5.827201, 8.311741], [-2.635664, 7.557914, 7.67902], [-0.87793, 9.185884, 7.14364], [-6.151042, 5.310335, 6.607555], [-0.874596, 6.996106, 6.222408], [-2.63561, 8.581381, 5.120618], [-4.391886, 4.828035, 5.11691], [0.913046, 5.269708, 14.212113], [-4.395318, 6.954957, 14.611005], [0.890195, 3.072746, 15.138699], [-4.379382, 10.261678, 15.694839], [0.877633, 6.426755, 16.303262], [-4.390661, 8.071621, 16.806682], [0.87572, 4.180785, 17.363575], [2.635115, 5.846835, 17.912754], [-6.150986, 6.416949, 0.313695], [-4.394181, 8.082385, 0.860462], [0.877746, 4.190662, 1.428547], [-4.394393, 5.836403, 1.923845], [0.877013, 2.00323, 2.54155], [-4.393281, 9.192129, 3.088319], [0.876118, 5.317061, 3.627345], [-4.39113, 7.00755, 4.012374], [-6.123378, 7.403736, 13.095796], [-4.40024, 9.240642, 13.093027], [0.91268, 5.277189, 11.979148], [-4.395101, 6.962623, 11.576081], [0.889665, 3.076179, 11.054102], [-4.379115, 10.259812, 10.506308], [-6.147197, 6.433344, 9.88089], [-4.390307, 8.078308, 9.380985], [0.875755, 4.184141, 8.815334], [2.634434, 5.829221, 8.317322], [0.875734, 2.003873, 7.686135], [-4.394221, 9.188125, 7.142455], [0.878049, 5.308281, 6.611994], [-4.396901, 6.998666, 6.219863], [0.876347, 3.025156, 5.116476], [2.632566, 4.828026, 5.116231], [-2.678141, 5.276488, 14.207631], [2.647818, 6.947183, 14.603227], [-2.65113, 3.066311, 15.135544], [-0.883525, 4.708516, 15.673155], [-2.637951, 6.423862, 16.311145], [-0.878603, 2.518257, 16.789861], [-2.634052, 4.177485, 17.365186], [-0.879251, 5.842264, 17.911089], [0.878788, 6.415301, 0.312637], [-0.879151, 2.524676, 0.858552], [-2.636565, 4.191482, 1.428847], [2.633949, 5.835979, 1.922403], [0.876709, 7.558411, 2.539825], [-0.879925, 3.634882, 3.087402], [-2.635079, 5.318044, 3.628489], [-0.881184, 1.450201, 4.013052], [0.867614, 7.404313, 13.096222], [-0.878066, 3.70875, 13.09336], [-2.677407, 5.284261, 11.983225], [2.647247, 6.954061, 11.585389], [-2.651228, 3.07, 11.056747], [-0.883932, 4.708559, 10.526078], [0.877205, 6.433868, 9.884345], [-0.878985, 2.525959, 9.398594], [-2.634956, 4.182094, 8.813192], [-0.879248, 5.824924, 8.318338], [0.878901, 7.558821, 7.68781], [-0.880092, 3.631316, 7.145839], [-2.635854, 5.310841, 6.609711], [-0.880767, 1.442162, 6.221406], [-2.636137, 3.025385, 5.11913], [-0.878686, 4.825745, 5.118225]]}}, {"cell": "Σ5(310) tilt boundary with one Ru", "site": "in place of one Co, 0.1 Å from site 5, 12 neighbours at 2.41–2.89 Å and the next at 3.45, +1.2 µB", "energy_from_the_grain_eV": -0.154, "dft_version": "0.2.0", "k_mesh": [5, 4, 2], "energy_eV": -493377.32971557125, "stress_GPa": [[-0.8228, 0.0421, -0.0219], [0.0421, 0.5614, 0.3632], [-0.0219, 0.3632, -0.2817]], "total_site_moment_bohr_magnetons": 186.82, "start_made_by": "relaxation in the learned potential PET-OMat", "start_angstrom": {"symbols": ["Co", "Co", "Co", "Co", "Co", "Co", "Co", "Co", "Co", "Co", "Co", "Co", "Co", "Co", "Co", "Co", "Co", "Co", "Co", "Co", "Co", "Co", "Co", "Co", "Co", "Co", "Co", "Co", "Co", "Co", "Co", "Co", "Co", "Ru", "Co", "Co", "Co", "Co", "Co", "Co", "Co", "Co", "Co", "Co", "Co", "Co", "Co", "Co", "Co", "Co", "Co", "Co", "Co", "Co", "Co", "Co", "Co", "Co", "Co", "Co", "Co", "Co", "Co", "Co", "Co", "Co", "Co", "Co", "Co", "Co", "Co", "Co", "Co", "Co", "Co", "Co", "Co", "Co", "Co", "Co", "Co", "Co", "Co", "Co", "Co", "Co", "Co", "Co", "Co", "Co", "Co", "Co", "Co", "Co", "Co", "Co"], "cell": [[3.5138, 5.555806, 0.0], [-7.0276, 5.555806, 0.0], [0.0, 1.111161, 18.178242]], "positions": [[-2.686156, 10.779253, 14.193188], [-0.865021, 6.943893, 14.609976], [-2.608823, 8.627217, 15.145894], [-4.381986, 4.680631, 15.681237], [-6.173382, 6.392196, 16.315371], [-0.868994, 8.059332, 16.808022], [-2.637326, 9.717576, 17.369832], [-4.394271, 5.8293, 17.909745], [-2.635526, 6.405282, 0.316721], [-0.878822, 8.071394, 0.863613], [-2.638024, 9.735481, 1.429128], [-0.879291, 5.828972, 1.929224], [-2.637703, 7.551561, 2.541046], [-0.879959, 9.186233, 3.089781], [-6.150291, 5.312021, 3.627076], [-0.881074, 7.00302, 4.015735], [-2.564846, 7.477779, 13.065982], [-0.857643, 9.280167, 13.094739], [-2.639107, 10.837536, 11.98617], [-0.860075, 6.965059, 11.565201], [-2.632791, 8.650398, 11.045424], [-4.389505, 4.72302, 10.519272], [-2.639219, 6.449486, 9.887845], [-0.876146, 8.094733, 9.387141], [-2.634316, 9.755334, 8.80959], [-4.392778, 5.839545, 8.319528], [-2.636481, 7.570397, 7.689094], [-0.879543, 9.195458, 7.144701], [-6.149394, 5.319983, 6.608122], [-0.881165, 7.003785, 6.223171], [-2.636428, 8.581382, 5.120531], [-4.394261, 4.826844, 5.116897], [0.868769, 5.246989, 14.197429], [-4.392187, 6.911562, 14.525449], [0.839727, 3.066214, 15.135704], [-4.413484, 10.233692, 15.696035], [0.880446, 6.407601, 16.311541], [-4.39868, 8.050215, 16.797026], [0.875786, 4.160676, 17.380836], [2.627568, 5.825732, 17.922931], [-6.151983, 6.400337, 0.315827], [-4.393974, 8.064908, 0.860438], [0.878651, 4.181075, 1.438687], [-4.394155, 5.825157, 1.920618], [0.877896, 1.994548, 2.541347], [-4.392794, 9.184957, 3.09279], [0.877281, 5.315415, 3.633204], [-4.393734, 6.999398, 4.014186], [-6.215725, 7.461676, 13.062419], [-4.398414, 9.242767, 13.057143], [0.876713, 5.274855, 11.984627], [-4.389582, 6.97187, 11.620006], [0.875438, 3.088739, 11.043672], [-4.394363, 10.268237, 10.512859], [-6.145034, 6.44743, 9.889901], [-4.39229, 8.087562, 9.396004], [0.87804, 4.196564, 8.805845], [2.638458, 5.839084, 8.317457], [0.879543, 2.012939, 7.688466], [-4.39205, 9.194506, 7.14885], [0.877135, 5.32066, 6.607459], [-4.391756, 7.003798, 6.222733], [0.877259, 3.026483, 5.120831], [2.63539, 4.827341, 5.119015], [-2.574665, 5.23918, 14.198146], [2.620416, 6.922365, 14.59726], [-2.622054, 3.066672, 15.142161], [-0.867781, 4.69913, 15.714463], [-2.613742, 6.404007, 16.323973], [-0.881785, 2.495989, 16.806573], [-2.632949, 4.167782, 17.375404], [-0.87129, 5.833757, 17.928806], [0.879785, 6.403979, 0.322742], [-0.879586, 2.512893, 0.867256], [-2.635435, 4.183278, 1.431389], [2.635025, 5.825735, 1.928089], [0.877744, 7.553018, 2.544856], [-0.879503, 3.630504, 3.092861], [-2.63808, 5.313724, 3.628727], [-0.877225, 1.445869, 4.016309], [0.872675, 7.441508, 13.094661], [-0.891916, 3.690867, 13.076005], [-2.628185, 5.289824, 11.989326], [2.612289, 6.958951, 11.565476], [-2.634806, 3.093981, 11.058352], [-0.87951, 4.71664, 10.511379], [0.876902, 6.441289, 9.870984], [-0.882112, 2.534557, 9.384755], [-2.636969, 4.197866, 8.810895], [-0.883234, 5.83929, 8.31643], [0.876828, 7.570794, 7.683224], [-0.879436, 3.640061, 7.144559], [-2.63853, 5.319525, 6.608159], [-0.877159, 1.448551, 6.224087], [-2.636995, 3.025553, 5.119922], [-0.881282, 4.828418, 5.117943]]}, "relaxed_by_dft_angstrom": {"symbols": ["Co", "Co", "Co", "Co", "Co", "Co", "Co", "Co", "Co", "Co", "Co", "Co", "Co", "Co", "Co", "Co", "Co", "Co", "Co", "Co", "Co", "Co", "Co", "Co", "Co", "Co", "Co", "Co", "Co", "Co", "Co", "Co", "Co", "Ru", "Co", "Co", "Co", "Co", "Co", "Co", "Co", "Co", "Co", "Co", "Co", "Co", "Co", "Co", "Co", "Co", "Co", "Co", "Co", "Co", "Co", "Co", "Co", "Co", "Co", "Co", "Co", "Co", "Co", "Co", "Co", "Co", "Co", "Co", "Co", "Co", "Co", "Co", "Co", "Co", "Co", "Co", "Co", "Co", "Co", "Co", "Co", "Co", "Co", "Co", "Co", "Co", "Co", "Co", "Co", "Co", "Co", "Co", "Co", "Co", "Co", "Co"], "cell": [[3.5138, 5.555806, 0.0], [-7.0276, 5.555806, 0.0], [0.0, 1.111161, 18.178242]], "positions": [[-2.717367, 10.76122, 14.192856], [-0.859202, 6.952125, 14.61706], [-2.609507, 8.620205, 15.153162], [-4.381201, 4.665669, 15.677611], [-6.180032, 6.383949, 16.319471], [-0.86663, 8.054723, 16.821058], [-2.634378, 9.711179, 17.369559], [-4.393488, 5.823097, 17.909445], [-2.63565, 6.399478, 0.320957], [-0.877794, 8.067968, 0.870817], [-2.636035, 9.731715, 1.433179], [-0.878306, 5.825598, 1.931718], [-2.637608, 7.548791, 2.545184], [-0.879495, 9.183685, 3.094981], [-6.149802, 5.308269, 3.628282], [-0.881326, 7.002442, 4.015042], [-2.542744, 7.488936, 13.061295], [-0.835822, 9.288551, 13.102034], [-2.633968, 10.848713, 11.987166], [-0.84973, 6.97236, 11.558608], [-2.625573, 8.661348, 11.044779], [-4.385924, 4.735764, 10.513926], [-2.636531, 6.456743, 9.882523], [-0.87383, 8.100473, 9.383701], [-2.633516, 9.757823, 8.806], [-4.39199, 5.843478, 8.314992], [-2.635619, 7.574043, 7.68487], [-0.878861, 9.199509, 7.141951], [-6.148874, 5.322211, 6.607986], [-0.881066, 7.007902, 6.221151], [-2.636606, 8.582913, 5.116638], [-4.394272, 4.829347, 5.117774], [0.86633, 5.245527, 14.195459], [-4.394888, 6.900681, 14.498796], [0.837099, 3.063375, 15.139426], [-4.422596, 10.218487, 15.707945], [0.882037, 6.404649, 16.31874], [-4.401646, 8.041562, 16.811685], [0.87513, 4.153413, 17.389076], [2.629379, 5.819577, 17.927307], [-6.151247, 6.393981, 0.320396], [-4.392662, 8.061751, 0.865002], [0.878633, 4.178214, 1.443009], [-4.393417, 5.820688, 1.924209], [0.878908, 1.993415, 2.543267], [-4.392223, 9.182734, 3.097188], [0.879599, 5.312914, 3.63267], [-4.394877, 6.99921, 4.014378], [-6.240409, 7.460531, 13.055418], [-4.418761, 9.246345, 13.022354], [0.871979, 5.275675, 11.97793], [-4.390197, 6.995654, 11.606589], [0.868736, 3.09144, 11.038323], [-4.392097, 10.269378, 10.508479], [-6.1472, 6.450874, 9.882867], [-4.391515, 8.091414, 9.388845], [0.876024, 4.198607, 8.8028], [2.637127, 5.840823, 8.313646], [0.877472, 2.016916, 7.68447], [-4.392613, 9.198229, 7.145174], [0.877609, 5.322788, 6.606437], [-4.393198, 7.008843, 6.221404], [0.878073, 3.030333, 5.120933], [2.636771, 4.830361, 5.120185], [-2.540838, 5.232145, 14.202649], [2.618554, 6.918954, 14.606068], [-2.617732, 3.06135, 15.149068], [-0.85867, 4.689025, 15.722872], [-2.608918, 6.39834, 16.329343], [-0.879754, 2.491167, 16.818744], [-2.63255, 4.164599, 17.377979], [-0.871703, 5.828764, 17.933237], [0.880801, 6.400428, 0.328317], [-0.879324, 2.509272, 0.872429], [-2.636247, 4.180502, 1.436169], [2.635064, 5.822565, 1.930405], [0.878957, 7.550335, 2.549838], [-0.879272, 3.628611, 3.097972], [-2.637635, 5.311318, 3.631345], [-0.874466, 1.445342, 4.016052], [0.875327, 7.441053, 13.094877], [-0.897804, 3.687465, 13.063859], [-2.633219, 5.310443, 11.994206], [2.601909, 6.957179, 11.552791], [-2.638674, 3.105595, 11.061297], [-0.887833, 4.720082, 10.511478], [0.874328, 6.443812, 9.865588], [-0.88734, 2.53909, 9.381369], [-2.637968, 4.202018, 8.80731], [-0.88406, 5.841782, 8.313078], [0.876106, 7.573609, 7.679846], [-0.881487, 3.643852, 7.141954], [-2.637832, 5.323536, 6.605807], [-0.878754, 1.452545, 6.222637], [-2.636454, 3.027903, 5.118441], [-0.880144, 4.831517, 5.118295]]}}, {"cell": "Σ5(310) tilt boundary with one Ru", "site": "in place of one Co, 0.1 Å from site 4, 12 neighbours at 2.43–2.76 Å and the next at 3.39, +1.1 µB", "energy_from_the_grain_eV": -0.062, "dft_version": "0.2.0", "k_mesh": [5, 4, 2], "energy_eV": -493377.2372040508, "stress_GPa": [[-0.8346, 0.0365, -0.0092], [0.0365, 0.4329, 0.0773], [-0.0092, 0.0773, -0.2777]], "total_site_moment_bohr_magnetons": 186.58, "start_made_by": "relaxation in the learned potential PET-OMat", "start_angstrom": {"symbols": ["Co", "Co", "Co", "Co", "Co", "Co", "Co", "Co", "Co", "Co", "Co", "Co", "Co", "Co", "Co", "Co", "Co", "Co", "Co", "Co", "Co", "Co", "Co", "Co", "Co", "Co", "Co", "Co", "Co", "Co", "Co", "Co", "Co", "Co", "Co", "Ru", "Co", "Co", "Co", "Co", "Co", "Co", "Co", "Co", "Co", "Co", "Co", "Co", "Co", "Co", "Co", "Co", "Co", "Co", "Co", "Co", "Co", "Co", "Co", "Co", "Co", "Co", "Co", "Co", "Co", "Co", "Co", "Co", "Co", "Co", "Co", "Co", "Co", "Co", "Co", "Co", "Co", "Co", "Co", "Co", "Co", "Co", "Co", "Co", "Co", "Co", "Co", "Co", "Co", "Co", "Co", "Co", "Co", "Co", "Co", "Co"], "cell": [[3.5138, 5.555806, 0.0], [-7.0276, 5.555806, 0.0], [0.0, 1.111161, 18.178242]], "positions": [[-2.554106, 10.838838, 14.168745], [-0.882547, 6.943127, 14.58653], [-2.578295, 8.625687, 15.126612], [-4.375079, 4.717536, 15.70346], [-6.137148, 6.437528, 16.302558], [-0.872915, 8.068025, 16.803699], [-2.616226, 9.727009, 17.391187], [-4.388203, 5.838753, 17.924009], [-2.62937, 6.408975, 0.321751], [-0.871372, 8.073457, 0.870959], [-2.635786, 9.742537, 1.434548], [-0.877141, 5.82918, 1.931851], [-2.636082, 7.556179, 2.542782], [-0.877969, 9.189171, 3.093788], [-6.150159, 5.314563, 3.631563], [-0.880619, 7.003919, 4.018469], [-2.639326, 7.443678, 13.089959], [-0.878944, 9.236936, 13.080184], [-2.635905, 10.826622, 11.972724], [-0.88473, 6.952072, 11.590899], [-2.634071, 8.635086, 11.057101], [-4.390844, 4.706852, 10.515357], [-2.635481, 6.434706, 9.884978], [-0.879348, 8.080267, 9.392839], [-2.635033, 9.743989, 8.811616], [-4.392798, 5.8304, 8.319287], [-2.635808, 7.561633, 7.68961], [-0.879406, 9.187718, 7.1479], [-6.150576, 5.31325, 6.611533], [-0.879146, 6.996707, 6.226141], [-2.636344, 8.579063, 5.122794], [-4.394112, 4.825312, 5.121178], [0.805451, 5.264554, 14.165068], [-4.38024, 6.982383, 14.606809], [0.829375, 3.058546, 15.123232], [-4.39034, 10.25031, 15.635702], [0.857019, 6.428271, 16.296737], [-4.38562, 8.046657, 16.818017], [0.856404, 4.162007, 17.385219], [2.629858, 5.839409, 17.92269], [-6.155234, 6.403376, 0.315941], [-4.394151, 8.074718, 0.860943], [0.874484, 4.183502, 1.433726], [-4.392575, 5.832516, 1.925906], [0.875865, 1.996954, 2.539616], [-4.394901, 9.18698, 3.090495], [0.876705, 5.314657, 3.635023], [-4.394635, 7.002838, 4.016158], [-6.135487, 7.447164, 13.086211], [-4.389828, 9.253106, 13.069769], [0.881699, 5.268485, 11.970519], [-4.388748, 6.955135, 11.589961], [0.879783, 3.078713, 11.05531], [-4.391179, 10.261764, 10.510401], [-6.14999, 6.439121, 9.883475], [-4.391076, 8.080396, 9.392791], [0.878171, 4.188056, 8.811833], [2.634636, 5.831324, 8.318823], [0.878524, 2.007162, 7.687967], [-4.39214, 9.188562, 7.148318], [0.877177, 5.312021, 6.610826], [-4.391819, 6.998003, 6.224786], [0.877422, 3.022902, 5.122902], [2.634861, 4.823469, 5.1196], [-2.643682, 5.267288, 14.198847], [2.62419, 6.957294, 14.545273], [-2.64345, 3.071006, 15.12419], [-0.899459, 4.699357, 15.692889], [-2.626728, 6.429419, 16.308204], [-0.891787, 2.496795, 16.78836], [-2.634545, 4.172577, 17.377493], [-0.879375, 5.837249, 17.921328], [0.876462, 6.40282, 0.317724], [-0.886998, 2.511021, 0.864661], [-2.633581, 4.186531, 1.437759], [2.631265, 5.826645, 1.928903], [0.878337, 7.553024, 2.547772], [-0.879238, 3.63043, 3.093683], [-2.637273, 5.317369, 3.634479], [-0.876562, 1.445832, 4.018319], [0.865854, 7.443695, 13.084722], [-0.880034, 3.677139, 13.073986], [-2.635691, 5.268122, 11.987164], [2.636086, 6.957554, 11.597931], [-2.636696, 3.079232, 11.056746], [-0.880626, 4.704616, 10.516315], [0.87862, 6.439385, 9.884672], [-0.879381, 2.524444, 9.393722], [-2.636051, 4.186923, 8.810984], [-0.878896, 5.829903, 8.32039], [0.87753, 7.562001, 7.688105], [-0.879204, 3.63214, 7.148321], [-2.636906, 5.312337, 6.6117], [-0.878841, 1.441484, 6.225733], [-2.636515, 3.02297, 5.123135], [-0.88042, 4.824373, 5.120616]]}, "relaxed_by_dft_angstrom": {"symbols": ["Co", "Co", "Co", "Co", "Co", "Co", "Co", "Co", "Co", "Co", "Co", "Co", "Co", "Co", "Co", "Co", "Co", "Co", "Co", "Co", "Co", "Co", "Co", "Co", "Co", "Co", "Co", "Co", "Co", "Co", "Co", "Co", "Co", "Co", "Co", "Ru", "Co", "Co", "Co", "Co", "Co", "Co", "Co", "Co", "Co", "Co", "Co", "Co", "Co", "Co", "Co", "Co", "Co", "Co", "Co", "Co", "Co", "Co", "Co", "Co", "Co", "Co", "Co", "Co", "Co", "Co", "Co", "Co", "Co", "Co", "Co", "Co", "Co", "Co", "Co", "Co", "Co", "Co", "Co", "Co", "Co", "Co", "Co", "Co", "Co", "Co", "Co", "Co", "Co", "Co", "Co", "Co", "Co", "Co", "Co", "Co"], "cell": [[3.5138, 5.555806, 0.0], [-7.0276, 5.555806, 0.0], [0.0, 1.111161, 18.178242]], "positions": [[-2.522361, 10.846534, 14.164473], [-0.885648, 6.946504, 14.59055], [-2.561234, 8.623033, 15.117428], [-4.370122, 4.719619, 15.709319], [-6.130416, 6.444043, 16.305037], [-0.869447, 8.069664, 16.814749], [-2.604835, 9.72758, 17.397273], [-4.387089, 5.841576, 17.930363], [-2.628009, 6.411319, 0.329792], [-0.872653, 8.073024, 0.877441], [-2.635595, 9.742017, 1.439299], [-0.875271, 5.828467, 1.936899], [-2.636055, 7.557401, 2.549599], [-0.876053, 9.188592, 3.098843], [-6.148718, 5.312876, 3.636189], [-0.881594, 7.00398, 4.022116], [-2.633636, 7.439379, 13.081013], [-0.875987, 9.24424, 13.067604], [-2.643358, 10.824605, 11.965586], [-0.884031, 6.946572, 11.5823], [-2.639756, 8.631027, 11.049476], [-4.394038, 4.70077, 10.517895], [-2.635962, 6.430694, 9.881863], [-0.881135, 8.07807, 9.388342], [-2.634924, 9.742675, 8.807711], [-4.393767, 5.82945, 8.319933], [-2.636178, 7.560797, 7.687891], [-0.880078, 9.189733, 7.146578], [-6.149333, 5.314374, 6.61083], [-0.881213, 6.999413, 6.227508], [-2.636064, 8.581401, 5.125052], [-4.392592, 4.828002, 5.122734], [0.781727, 5.260838, 14.158887], [-4.373896, 7.006631, 14.616489], [0.812596, 3.050576, 15.112511], [-4.387752, 10.244628, 15.608448], [0.847805, 6.431215, 16.297349], [-4.383575, 8.044037, 16.83547], [0.844129, 4.158538, 17.388638], [2.628724, 5.841516, 17.93131], [-6.154381, 6.403937, 0.322194], [-4.392905, 8.076739, 0.864682], [0.87451, 4.182448, 1.439268], [-4.391994, 5.831825, 1.932817], [0.877628, 1.99703, 2.546513], [-4.394985, 9.187295, 3.097066], [0.876685, 5.315655, 3.638083], [-4.3938, 7.004406, 4.019673], [-6.128012, 7.448166, 13.076344], [-4.379967, 9.242112, 13.038882], [0.885899, 5.265964, 11.963034], [-4.386845, 6.944133, 11.585152], [0.884709, 3.075399, 11.048292], [-4.391718, 10.263456, 10.497418], [-6.152374, 6.437789, 9.879524], [-4.391234, 8.076989, 9.390366], [0.877538, 4.187194, 8.808461], [2.634589, 5.832287, 8.312523], [0.877515, 2.007914, 7.684941], [-4.39248, 9.189556, 7.148099], [0.876799, 5.313272, 6.611084], [-4.392356, 6.999634, 6.226115], [0.87728, 3.025989, 5.122586], [2.635037, 4.82599, 5.122939], [-2.649184, 5.270982, 14.20001], [2.622913, 6.965161, 14.531605], [-2.644779, 3.069154, 15.12268], [-0.905187, 4.696531, 15.698932], [-2.624901, 6.433532, 16.314915], [-0.897522, 2.490543, 16.794974], [-2.632643, 4.173786, 17.381321], [-0.877276, 5.837897, 17.927307], [0.875644, 6.40362, 0.323412], [-0.884545, 2.511155, 0.87015], [-2.632584, 4.187432, 1.443228], [2.630443, 5.826375, 1.932946], [0.878922, 7.552637, 2.555513], [-0.87976, 3.629756, 3.099623], [-2.635761, 5.316795, 3.637679], [-0.874924, 1.445063, 4.020302], [0.852757, 7.439454, 13.082852], [-0.895813, 3.679868, 13.073655], [-2.635808, 5.265391, 11.985532], [2.634001, 6.96313, 11.596365], [-2.638684, 3.074415, 11.051966], [-0.878764, 4.700216, 10.517406], [0.880046, 6.438352, 9.878662], [-0.87928, 2.52365, 9.390372], [-2.63736, 4.184972, 8.810896], [-0.879293, 5.828121, 8.319733], [0.876454, 7.562718, 7.684945], [-0.880524, 3.633434, 7.147558], [-2.636624, 5.311748, 6.614112], [-0.879861, 1.445559, 6.225367], [-2.63653, 3.02428, 5.121158], [-0.88033, 4.826492, 5.123494]]}}, {"cell": "clean Σ5(100) twist boundary", "dft_version": "0.2.0", "k_mesh": [4, 4, 2], "energy_eV": -513145.8008726877, "stress_GPa": [[2.1205, -0.0032, 0.052], [-0.0032, 2.1253, -0.1039], [0.052, -0.1039, 0.7762]], "total_site_moment_bohr_magnetons": 195.7, "start_made_by": "relaxation in the learned potential PET-OMat", "start_angstrom": {"symbols": ["Co", "Co", "Co", "Co", "Co", "Co", "Co", "Co", "Co", "Co", "Co", "Co", "Co", "Co", "Co", "Co", "Co", "Co", "Co", "Co", "Co", "Co", "Co", "Co", "Co", "Co", "Co", "Co", "Co", "Co", "Co", "Co", "Co", "Co", "Co", "Co", "Co", "Co", "Co", "Co", "Co", "Co", "Co", "Co", "Co", "Co", "Co", "Co", "Co", "Co", "Co", "Co", "Co", "Co", "Co", "Co", "Co", "Co", "Co", "Co", "Co", "Co", "Co", "Co", "Co", "Co", "Co", "Co", "Co", "Co", "Co", "Co", "Co", "Co", "Co", "Co", "Co", "Co", "Co", "Co", "Co", "Co", "Co", "Co", "Co", "Co", "Co", "Co", "Co", "Co", "Co", "Co", "Co", "Co", "Co", "Co", "Co", "Co", "Co", "Co"], "cell": [[7.453895, -2.484632, 0.0], [2.484632, 7.453895, 0.0], [0.041411, -0.082821, 18.012229]], "positions": [[7.555285, 2.411191, 14.566749], [2.457577, 2.412761, 14.564645], [2.53662, 4.83325, 14.547994], [4.999454, 2.428413, 14.39701], [7.508661, -0.006897, 14.579157], [8.761604, 3.664341, 16.238944], [3.777966, 3.635213, 16.248772], [6.243269, 1.19243, 16.242713], [1.264661, 1.160509, 16.253542], [1.291151, 3.660859, 16.351185], [2.486001, 7.464932, 0.010518], [7.440442, 0.000803, 0.009139], [7.444361, 2.511895, 0.010707], [2.500426, 2.479785, 0.010321], [2.503322, 4.995065, 0.011922], [1.223394, 1.243916, 1.786878], [1.245772, 3.738006, 1.681547], [8.720062, 3.747938, 1.788441], [3.739682, 3.717143, 1.787354], [6.204811, 1.275381, 1.787699], [2.422438, 2.496818, 3.469056], [2.486878, 4.914631, 3.468794], [2.488417, 7.46432, 3.637353], [7.458682, 0.075435, 3.467399], [7.521989, 2.493816, 3.467871], [2.769241, 5.7717, 12.472725], [7.165768, -0.792041, 12.474829], [6.664953, 2.788164, 12.49148], [8.703415, 1.23207, 12.642464], [3.291428, 2.215989, 12.460317], [6.980185, 1.015601, 10.80053], [1.482067, 2.015431, 10.790702], [8.460918, 2.968712, 10.796761], [2.963584, 3.974241, 10.785932], [7.464391, -2.47404, 10.688289], [8.698516, 1.25148, 9.016727], [3.215246, 2.239615, 9.018106], [2.741839, 5.705359, 9.016538], [7.203685, -0.715155, 9.016925], [6.733015, 2.747258, 9.015323], [2.964139, 3.974005, 7.240367], [4.972838, 2.495453, 7.345698], [6.980726, 1.01503, 7.238804], [1.48323, 2.018467, 7.239891], [8.462793, 2.970995, 7.239546], [7.170519, -0.787765, 5.558189], [6.658802, 2.782363, 5.558451], [8.699477, 1.253781, 5.389892], [3.285895, 2.209428, 5.559846], [2.773953, 5.778308, 5.559375], [2.586021, -0.073441, 14.566749], [7.426841, 4.897393, 14.564645], [5.021252, -0.136013, 14.547994], [2.514822, 7.397676, 14.39701], [5.024029, 4.962367, 14.579157], [3.792341, 1.17971, 16.238944], [6.262598, -1.33405, 16.248772], [3.758637, 6.161694, 16.242713], [6.233924, 3.645141, 16.253542], [6.260415, 6.145491, 16.351185], [4.970633, 2.495669, 0.010518], [4.95581, 4.970066, 0.009139], [2.475097, 0.027263, 0.010707], [7.469689, 4.964416, 0.010321], [4.987954, 0.025801, 0.011922], [6.192657, 3.728548, 1.786878], [6.215035, 6.222638, 1.681547], [3.750799, 1.263307, 1.788441], [6.224313, -1.25212, 1.787354], [3.720179, 6.244645, 1.787699], [7.391701, 4.98145, 3.469056], [4.97151, -0.054632, 3.468794], [4.973049, 2.495057, 3.637353], [4.97405, 5.044698, 3.467399], [2.552725, 0.009185, 3.467871], [5.253872, 0.802436, 12.472725], [4.681136, 4.177223, 12.474829], [1.69569, 0.303532, 12.49148], [3.734152, -1.252562, 12.642464], [8.260691, 4.700621, 12.460317], [4.495553, 5.984865, 10.80053], [6.451331, 4.500063, 10.790702], [3.491655, 0.48408, 10.796761], [5.448216, -0.995022, 10.785932], [4.979759, 2.495223, 10.688289], [3.729253, -1.233151, 9.016727], [8.184509, 4.724247, 9.018106], [5.226471, 0.736095, 9.016538], [4.719053, 4.254109, 9.016925], [1.763752, 0.262626, 9.015323], [5.448771, -0.995259, 7.240367], [7.45747, -2.473811, 7.345698], [4.496095, 5.984294, 7.238804], [6.452494, 4.503098, 7.239891], [3.49353, 0.486364, 7.239546], [4.685887, 4.181498, 5.558189], [1.689539, 0.297731, 5.558451], [3.730213, -1.230851, 5.389892], [8.255159, 4.69406, 5.559846], [5.258585, 0.809045, 5.559375]]}, "relaxed_by_dft_angstrom": {"symbols": ["Co", "Co", "Co", "Co", "Co", "Co", "Co", "Co", "Co", "Co", "Co", "Co", "Co", "Co", "Co", "Co", "Co", "Co", "Co", "Co", "Co", "Co", "Co", "Co", "Co", "Co", "Co", "Co", "Co", "Co", "Co", "Co", "Co", "Co", "Co", "Co", "Co", "Co", "Co", "Co", "Co", "Co", "Co", "Co", "Co", "Co", "Co", "Co", "Co", "Co", "Co", "Co", "Co", "Co", "Co", "Co", "Co", "Co", "Co", "Co", "Co", "Co", "Co", "Co", "Co", "Co", "Co", "Co", "Co", "Co", "Co", "Co", "Co", "Co", "Co", "Co", "Co", "Co", "Co", "Co", "Co", "Co", "Co", "Co", "Co", "Co", "Co", "Co", "Co", "Co", "Co", "Co", "Co", "Co", "Co", "Co", "Co", "Co", "Co", "Co"], "cell": [[7.453895, -2.484632, 0.0], [2.484632, 7.453895, 0.0], [0.041411, -0.082821, 18.012229]], "positions": [[7.574829, 2.418711, 14.557733], [2.432145, 2.408647, 14.555177], [2.541164, 4.8124, 14.54188], [4.997622, 2.438359, 14.390403], [7.501468, 0.018266, 14.568661], [8.760157, 3.667073, 16.238679], [3.775393, 3.638, 16.252567], [6.242209, 1.196888, 16.241998], [1.262055, 1.164891, 16.256473], [1.288668, 3.663792, 16.35432], [2.48478, 7.466717, 0.010639], [7.432556, 0.006865, 0.010212], [7.447611, 2.520779, 0.010316], [2.496038, 2.474037, 0.010935], [2.510206, 4.99364, 0.011153], [1.222444, 1.245851, 1.785334], [1.245297, 3.739597, 1.678866], [8.720533, 3.748169, 1.787261], [3.738557, 3.717602, 1.785328], [6.205424, 1.27712, 1.787202], [2.399749, 2.491655, 3.476951], [2.492056, 4.89271, 3.477289], [2.486952, 7.46588, 3.64385], [7.45224, 0.099365, 3.477366], [7.544876, 2.500732, 3.477572], [2.786984, 5.782823, 12.481741], [7.147217, -0.809918, 12.484297], [6.650999, 2.804309, 12.497594], [8.710272, 1.224636, 12.649071], [3.307243, 2.195138, 12.470813], [6.981502, 1.012804, 10.800795], [1.482753, 2.0117, 10.786907], [8.463848, 2.965188, 10.797476], [2.965526, 3.969527, 10.783001], [7.465246, -2.477787, 10.685154], [8.699212, 1.249433, 9.016606], [3.215365, 2.22967, 9.017033], [2.750897, 5.702629, 9.016929], [7.196454, -0.715217, 9.016311], [6.736006, 2.75362, 9.016092], [2.965117, 3.972084, 7.241911], [4.973826, 2.494118, 7.348379], [6.981194, 1.015268, 7.239984], [1.482923, 2.017292, 7.241917], [8.464552, 2.970443, 7.240043], [7.152775, -0.802818, 5.550295], [6.644372, 2.799658, 5.549956], [8.699845, 1.251672, 5.383395], [3.301175, 2.189917, 5.549879], [2.793218, 5.792469, 5.549673], [2.605566, -0.06592, 14.557733], [7.401409, 4.893279, 14.555177], [5.025795, -0.156864, 14.54188], [2.51299, 7.407622, 14.390403], [5.016837, 4.987529, 14.568661], [3.790894, 1.182442, 16.238679], [6.260024, -1.331263, 16.252567], [3.757577, 6.166151, 16.241998], [6.231318, 3.649522, 16.256473], [6.257931, 6.148423, 16.35432], [4.969412, 2.497453, 0.010639], [4.947925, 4.976129, 0.010212], [2.478348, 0.036147, 0.010316], [7.465301, 4.958669, 0.010935], [4.994838, 0.024376, 0.011153], [6.191707, 3.730483, 1.785334], [6.21456, 6.224229, 1.678866], [3.751269, 1.263538, 1.787261], [6.223189, -1.251661, 1.785328], [3.720792, 6.246383, 1.787202], [7.369012, 4.976286, 3.476951], [4.976688, -0.076554, 3.477289], [4.971583, 2.496616, 3.64385], [4.967609, 5.068629, 3.477366], [2.575613, 0.016101, 3.477572], [5.271616, 0.813559, 12.481741], [4.662586, 4.159346, 12.484297], [1.681735, 0.319677, 12.497594], [3.741009, -1.259995, 12.649071], [8.276506, 4.679769, 12.470813], [4.49687, 5.982068, 10.800795], [6.452016, 4.496331, 10.786907], [3.494584, 0.480557, 10.797476], [5.450158, -0.999736, 10.783001], [4.980614, 2.491477, 10.685154], [3.729948, -1.235199, 9.016606], [8.184628, 4.714302, 9.017033], [5.235528, 0.733366, 9.016929], [4.711823, 4.254047, 9.016311], [1.766742, 0.268989, 9.016092], [5.449749, -0.99718, 7.241911], [7.458458, -2.475146, 7.348379], [4.496562, 5.984532, 7.239984], [6.452186, 4.501924, 7.241917], [3.495288, 0.485811, 7.240043], [4.668143, 4.166445, 5.550295], [1.675108, 0.315026, 5.549956], [3.730581, -1.232959, 5.383395], [8.270438, 4.674549, 5.549879], [5.27785, 0.823206, 5.549673]]}}, {"cell": "Σ5(100) twist boundary with one Ru", "site": "in place of one Co, with the grains slid, 12 neighbours at 2.58–2.62 Å and the next at 3.42, +1.4 µB", "energy_from_the_grain_eV": -0.39, "dft_version": "0.2.0", "k_mesh": [4, 4, 2], "energy_eV": -513904.7653504313, "stress_GPa": [[1.5539, -0.0031, 0.0502], [-0.0031, 1.5621, -0.0955], [0.0502, -0.0955, 0.142]], "total_site_moment_bohr_magnetons": 195.17, "start_made_by": "relaxation in the learned potential PET-OMat", "start_angstrom": {"symbols": ["Co", "Co", "Co", "Co", "Co", "Co", "Co", "Co", "Co", "Co", "Co", "Co", "Co", "Co", "Co", "Co", "Co", "Co", "Co", "Co", "Co", "Co", "Co", "Co", "Co", "Co", "Co", "Co", "Co", "Co", "Co", "Co", "Co", "Co", "Co", "Co", "Co", "Co", "Co", "Co", "Co", "Co", "Co", "Co", "Co", "Co", "Co", "Co", "Co", "Co", "Co", "Co", "Co", "Co", "Co", "Co", "Co", "Co", "Co", "Co", "Co", "Co", "Co", "Co", "Co", "Co", "Co", "Co", "Co", "Co", "Co", "Co", "Co", "Co", "Co", "Co", "Co", "Co", "Co", "Co", "Co", "Co", "Co", "Co", "Co", "Co", "Co", "Co", "Co", "Co", "Co", "Co", "Co", "Co", "Co", "Co", "Co", "Co", "Co", "Ru"], "cell": [[7.453895, -2.484632, 0.0], [2.484632, 7.453895, 0.0], [0.041411, -0.082821, 18.012229]], "positions": [[7.032128, 2.109698, 14.54281], [1.994972, 2.179939, 14.392868], [2.051143, 4.697015, 14.578452], [4.576881, 2.176382, 14.563779], [6.925224, -0.290175, 14.559377], [8.231307, 3.435519, 16.242105], [3.252938, 3.401706, 16.258233], [5.765882, 0.936821, 16.354284], [0.811728, 0.940998, 16.242279], [0.796645, 3.394033, 16.254755], [1.981452, 7.238616, 0.006212], [6.967382, -0.242227, 0.012248], [6.98112, 2.274777, 0.012346], [1.987673, 2.245566, 0.008341], [1.984352, 4.726295, 0.003387], [0.770488, 1.014913, 1.778087], [0.766407, 3.475436, 1.776806], [8.201493, 3.515454, 1.777739], [3.213003, 3.490025, 1.775293], [5.721229, 1.010749, 1.690535], [1.970412, 2.245552, 3.640099], [2.005821, 4.770481, 3.475071], [2.050033, 7.213845, 3.473977], [6.917015, -0.218568, 3.454768], [6.994687, 2.217719, 3.455028], [3.25383, 5.966611, 12.660678], [7.742694, -0.533174, 12.477295], [7.224545, 3.056482, 12.485493], [9.156833, 1.439227, 12.491233], [3.698278, 2.520448, 12.510203], [7.435697, 1.241622, 10.795481], [1.996965, 2.246434, 10.699192], [8.969865, 3.251215, 10.815399], [3.469388, 4.249956, 10.802622], [7.963197, -2.251402, 10.807226], [9.19075, 1.524583, 9.032883], [3.744409, 2.494109, 9.029341], [3.239564, 5.97283, 9.03377], [7.683884, -0.492258, 9.033056], [7.217284, 2.987432, 9.032782], [3.457081, 4.258224, 7.255985], [5.474851, 2.739986, 7.280259], [7.451752, 1.250661, 7.279314], [1.989585, 2.249344, 7.359849], [8.971425, 3.267428, 7.254248], [7.775349, -0.560021, 5.548582], [7.255786, 3.101492, 5.547701], [9.131082, 1.462809, 5.555964], [3.655749, 2.542247, 5.545596], [3.252202, 5.992948, 5.382946], [2.064093, -0.374555, 14.54317], [6.964276, 4.664447, 14.393039], [4.536996, -0.271861, 14.577949], [2.091736, 7.146763, 14.564391], [4.440879, 4.678136, 14.560001], [3.264475, 0.950448, 16.243352], [5.738148, -1.565152, 16.259721], [3.281289, 5.906237, 16.350674], [5.78044, 3.423322, 16.243692], [5.768323, 5.878267, 16.253554], [4.464936, 2.268802, 0.011436], [4.481601, 4.726605, 0.006811], [2.01248, -0.210826, 0.007113], [6.956942, 4.730125, 0.00838], [4.46947, -0.244134, 0.008981], [5.738939, 3.511125, 1.779634], [5.724343, 5.959566, 1.775176], [3.221119, 1.030482, 1.779649], [5.698285, -1.490705, 1.777244], [3.236569, 5.980016, 1.679438], [6.939841, 4.72953, 3.639495], [4.475102, -0.21695, 3.452755], [4.51593, 2.261561, 3.452182], [4.412626, 4.766738, 3.477254], [2.010377, -0.285506, 3.477448], [5.738583, 0.997407, 12.657551], [5.259176, 4.435033, 12.478515], [2.256831, 0.573071, 12.486443], [4.188972, -1.044402, 12.490431], [8.666554, 5.006337, 12.511069], [4.9501, 6.209908, 10.800567], [6.966127, 4.731191, 10.699213], [3.999844, 0.765686, 10.810747], [5.954875, -0.720213, 10.797847], [5.477532, 2.718991, 10.802681], [4.218917, -0.967812, 9.031958], [8.721118, 4.976478, 9.03028], [5.724031, 1.003417, 9.031946], [5.191552, 4.479543, 9.033822], [2.245814, 0.494962, 9.033557], [5.961364, -0.729491, 7.279019], [7.978441, -2.247049, 7.257438], [4.948444, 6.200001, 7.256328], [6.958599, 4.733806, 7.359225], [3.983764, 0.76292, 7.276369], [5.241853, 4.404856, 5.555774], [2.287609, 0.568528, 5.556162], [4.161553, -1.070988, 5.547756], [8.673404, 5.029475, 5.552219], [5.736599, 1.021989, 5.375571]]}, "relaxed_by_dft_angstrom": {"symbols": ["Co", "Co", "Co", "Co", "Co", "Co", "Co", "Co", "Co", "Co", "Co", "Co", "Co", "Co", "Co", "Co", "Co", "Co", "Co", "Co", "Co", "Co", "Co", "Co", "Co", "Co", "Co", "Co", "Co", "Co", "Co", "Co", "Co", "Co", "Co", "Co", "Co", "Co", "Co", "Co", "Co", "Co", "Co", "Co", "Co", "Co", "Co", "Co", "Co", "Co", "Co", "Co", "Co", "Co", "Co", "Co", "Co", "Co", "Co", "Co", "Co", "Co", "Co", "Co", "Co", "Co", "Co", "Co", "Co", "Co", "Co", "Co", "Co", "Co", "Co", "Co", "Co", "Co", "Co", "Co", "Co", "Co", "Co", "Co", "Co", "Co", "Co", "Co", "Co", "Co", "Co", "Co", "Co", "Co", "Co", "Co", "Co", "Co", "Co", "Ru"], "cell": [[7.453895, -2.484632, 0.0], [2.484632, 7.453895, 0.0], [0.041411, -0.082821, 18.012229]], "positions": [[7.01738, 2.091122, 14.548193], [2.016449, 2.192069, 14.393639], [2.038872, 4.742303, 14.575846], [4.593975, 2.179684, 14.56411], [6.912866, -0.315434, 14.562605], [8.233266, 3.440039, 16.243707], [3.254255, 3.407599, 16.25626], [5.764245, 0.93905, 16.354038], [0.812532, 0.94271, 16.242381], [0.796691, 3.397781, 16.254425], [1.986756, 7.247755, 0.003763], [6.970367, -0.247851, 0.011026], [6.983466, 2.26731, 0.011658], [1.992363, 2.257657, 0.005975], [1.972473, 4.738533, 0.003299], [0.773384, 1.016648, 1.773822], [0.767501, 3.479307, 1.773616], [8.203856, 3.521882, 1.77615], [3.213712, 3.497451, 1.775017], [5.720196, 1.015647, 1.690868], [1.992086, 2.25299, 3.635818], [1.99262, 4.816594, 3.475986], [2.070779, 7.229193, 3.476294], [6.907003, -0.239169, 3.445918], [6.975407, 2.19732, 3.448714], [3.242912, 5.949238, 12.659857], [7.775163, -0.538565, 12.477487], [7.253358, 3.047227, 12.484992], [9.133877, 1.430465, 12.495357], [3.670683, 2.54948, 12.503683], [7.437328, 1.236534, 10.79418], [1.996092, 2.24327, 10.703461], [8.968462, 3.248172, 10.815694], [3.467466, 4.248145, 10.80492], [7.96483, -2.254669, 10.809947], [9.18735, 1.521556, 9.03663], [3.744468, 2.503838, 9.032539], [3.231059, 5.968334, 9.034314], [7.692196, -0.504468, 9.034535], [7.221097, 2.974981, 9.03384], [3.458483, 4.253831, 7.255701], [5.471642, 2.738234, 7.286337], [7.454034, 1.246525, 7.286005], [1.988934, 2.244754, 7.356052], [8.969151, 3.259301, 7.255362], [7.802503, -0.575418, 5.542215], [7.290231, 3.089957, 5.546339], [9.107216, 1.443025, 5.553821], [3.629777, 2.574943, 5.546695], [3.235023, 5.975705, 5.378873], [2.048217, -0.393421, 14.549091], [6.985635, 4.676533, 14.393604], [4.523764, -0.226878, 14.574855], [2.108992, 7.149282, 14.565149], [4.428276, 4.653562, 14.563358], [3.266152, 0.955625, 16.24404], [5.738622, -1.559443, 16.256858], [3.279799, 5.908337, 16.351137], [5.782008, 3.425207, 16.242549], [5.768116, 5.882589, 16.254013], [4.470505, 2.278576, 0.010477], [4.484869, 4.721207, 0.004358], [2.014329, -0.218203, 0.005048], [6.961479, 4.74211, 0.006026], [4.457041, -0.23165, 0.010081], [5.741231, 3.514613, 1.775189], [5.72306, 5.962231, 1.772745], [3.221402, 1.03625, 1.776982], [5.699548, -1.485361, 1.775521], [3.235604, 5.984745, 1.677952], [6.9613, 4.737609, 3.63596], [4.466188, -0.172301, 3.449237], [4.536998, 2.270815, 3.451255], [4.403407, 4.741398, 3.472812], [1.995001, -0.305148, 3.473821], [5.727602, 0.979769, 12.658697], [5.289978, 4.429827, 12.479638], [2.285242, 0.562274, 12.487357], [4.16536, -1.054818, 12.492921], [8.64039, 5.034915, 12.506037], [4.950155, 6.204045, 10.79908], [6.965398, 4.727872, 10.703401], [3.996875, 0.76181, 10.810655], [5.953976, -0.72354, 10.799976], [5.478496, 2.717049, 10.804888], [4.213314, -0.971557, 9.033532], [8.722304, 4.983687, 9.035755], [5.715945, 0.999088, 9.031107], [5.198894, 4.469649, 9.037782], [2.247037, 0.481816, 9.037181], [5.962898, -0.735499, 7.284227], [7.975432, -2.250704, 7.258051], [4.949255, 6.196285, 7.258016], [6.958203, 4.729681, 7.356286], [3.98009, 0.755288, 7.284192], [5.276035, 4.391303, 5.553811], [2.324516, 0.562873, 5.557589], [4.140363, -1.082709, 5.543226], [8.640507, 5.062794, 5.556729], [5.718688, 1.00386, 5.386785]]}}, {"cell": "Σ5(100) twist boundary with one Ru", "site": "in place of one Co, 0.1 Å from site 6, with like sites only 2.45 Å apart, 12 neighbours at 2.46–2.58 Å and the next at 3.45, +1.1 µB", "energy_from_the_grain_eV": -0.079, "dft_version": "0.2.0", "k_mesh": [4, 4, 2], "energy_eV": -513904.45055407315, "stress_GPa": [[1.3719, -0.0148, 0.0331], [-0.0148, 1.3733, 0.095], [0.0331, 0.095, -0.054]], "total_site_moment_bohr_magnetons": 194.76, "start_made_by": "relaxation in the learned potential PET-OMat", "start_angstrom": {"symbols": ["Co", "Co", "Co", "Co", "Co", "Co", "Co", "Co", "Co", "Co", "Co", "Co", "Co", "Co", "Co", "Co", "Co", "Co", "Co", "Co", "Co", "Co", "Co", "Co", "Co", "Co", "Co", "Co", "Co", "Co", "Co", "Co", "Co", "Co", "Co", "Co", "Co", "Co", "Co", "Co", "Co", "Co", "Co", "Co", "Co", "Co", "Co", "Co", "Co", "Co", "Co", "Co", "Co", "Co", "Co", "Ru", "Co", "Co", "Co", "Co", "Co", "Co", "Co", "Co", "Co", "Co", "Co", "Co", "Co", "Co", "Co", "Co", "Co", "Co", "Co", "Co", "Co", "Co", "Co", "Co", "Co", "Co", "Co", "Co", "Co", "Co", "Co", "Co", "Co", "Co", "Co", "Co", "Co", "Co", "Co", "Co", "Co", "Co", "Co", "Co"], "cell": [[7.453895, -2.484632, 0.0], [2.484632, 7.453895, 0.0], [0.041411, -0.082821, 18.012229]], "positions": [[7.569733, 2.362532, 14.566469], [2.397793, 2.387976, 14.517385], [2.541131, 4.792291, 14.52961], [5.020233, 2.439826, 14.371933], [7.496781, -0.020424, 14.575911], [8.745808, 3.624033, 16.241214], [3.763641, 3.639309, 16.261124], [6.272038, 1.143718, 16.255351], [1.223494, 1.130977, 16.263854], [1.297973, 3.625804, 16.361249], [2.466416, 7.430398, 0.024605], [7.426836, -0.031945, 0.024482], [7.447703, 2.473109, 0.026937], [2.48043, 2.446568, 0.038556], [2.500271, 4.960531, 0.028946], [1.212518, 1.207365, 1.786942], [1.241819, 3.703043, 1.701043], [8.709966, 3.708605, 1.81389], [3.726269, 3.680251, 1.800427], [6.19591, 1.23457, 1.797151], [2.386765, 2.442512, 3.495677], [2.488577, 4.856398, 3.502427], [2.476636, 7.446364, 3.654929], [7.448804, 0.060265, 3.479098], [7.526411, 2.452195, 3.481377], [2.803088, 5.827688, 12.489669], [7.160334, -0.760293, 12.467285], [6.675081, 2.859085, 12.505876], [8.710189, 1.261335, 12.641817], [3.319511, 2.254094, 12.456234], [6.99096, 1.06333, 10.800511], [1.495281, 2.063166, 10.774544], [8.477994, 3.016219, 10.804807], [2.976522, 4.020787, 10.779683], [7.481093, -2.43077, 10.686873], [8.70928, 1.30079, 9.018576], [3.23074, 2.278068, 9.019332], [2.76225, 5.751205, 9.018829], [7.206708, -0.666887, 9.018318], [6.751115, 2.801686, 9.018103], [2.975361, 4.021664, 7.250265], [4.99238, 2.538558, 7.352592], [6.990876, 1.064475, 7.242516], [1.49519, 2.064778, 7.255307], [8.475799, 3.017369, 7.236539], [7.165564, -0.761952, 5.569362], [6.657417, 2.858538, 5.545677], [8.701314, 1.281236, 5.3934], [3.314167, 2.248383, 5.567073], [2.80713, 5.834897, 5.549568], [2.54726, -0.150197, 14.536396], [7.370017, 4.809591, 14.540325], [5.050889, -0.248721, 14.490767], [2.477918, 7.401579, 14.390344], [5.007312, 4.943407, 14.579605], [3.783029, 1.135871, 16.20737], [6.234287, -1.380508, 16.263119], [3.738134, 6.137413, 16.253777], [6.222291, 3.594208, 16.283446], [6.248495, 6.068789, 16.354225], [4.971075, 2.466096, 0.040436], [4.936554, 4.938307, 0.028577], [2.46019, -0.015419, 0.03438], [7.452094, 4.909417, 0.027698], [4.996727, -0.035088, 0.039191], [6.184429, 3.690079, 1.795406], [6.210601, 6.181272, 1.694169], [3.742598, 1.222911, 1.802767], [6.212173, -1.29434, 1.804167], [3.705167, 6.20823, 1.801702], [7.354495, 4.92865, 3.501818], [4.972084, -0.112297, 3.496341], [4.959962, 2.475589, 3.649928], [4.962628, 5.032242, 3.477933], [2.55897, -0.029661, 3.475778], [5.281699, 0.856042, 12.485533], [4.677751, 4.203233, 12.469739], [1.692529, 0.384446, 12.499441], [3.735936, -1.235046, 12.637899], [8.285997, 4.744283, 12.46076], [4.504866, 6.032317, 10.798836], [6.464704, 4.542053, 10.777528], [3.504985, 0.52937, 10.803741], [5.458213, -0.948901, 10.776698], [4.999819, 2.537724, 10.686934], [3.738688, -1.184716, 9.018801], [8.199187, 4.762625, 9.018551], [5.245746, 0.782155, 9.018694], [4.72262, 4.301439, 9.018628], [1.780787, 0.317873, 9.018487], [5.458591, -0.946976, 7.250568], [7.477295, -2.429984, 7.353648], [4.506874, 6.034176, 7.241895], [6.463717, 4.549415, 7.255653], [3.506439, 0.53406, 7.236297], [4.682088, 4.207849, 5.567662], [1.688817, 0.37367, 5.543452], [3.731989, -1.200156, 5.392507], [8.283397, 4.73223, 5.570479], [5.292757, 0.865502, 5.545599]]}, "relaxed_by_dft_angstrom": {"symbols": ["Co", "Co", "Co", "Co", "Co", "Co", "Co", "Co", "Co", "Co", "Co", "Co", "Co", "Co", "Co", "Co", "Co", "Co", "Co", "Co", "Co", "Co", "Co", "Co", "Co", "Co", "Co", "Co", "Co", "Co", "Co", "Co", "Co", "Co", "Co", "Co", "Co", "Co", "Co", "Co", "Co", "Co", "Co", "Co", "Co", "Co", "Co", "Co", "Co", "Co", "Co", "Co", "Co", "Co", "Co", "Ru", "Co", "Co", "Co", "Co", "Co", "Co", "Co", "Co", "Co", "Co", "Co", "Co", "Co", "Co", "Co", "Co", "Co", "Co", "Co", "Co", "Co", "Co", "Co", "Co", "Co", "Co", "Co", "Co", "Co", "Co", "Co", "Co", "Co", "Co", "Co", "Co", "Co", "Co", "Co", "Co", "Co", "Co", "Co", "Co"], "cell": [[7.453895, -2.484632, 0.0], [2.484632, 7.453895, 0.0], [0.041411, -0.082821, 18.012229]], "positions": [[7.567865, 2.361708, 14.568432], [2.395673, 2.386399, 14.503602], [2.539713, 4.806021, 14.531512], [5.014442, 2.439057, 14.346262], [7.491203, -0.021624, 14.57638], [8.747102, 3.629323, 16.239194], [3.769582, 3.657942, 16.258615], [6.287148, 1.146834, 16.260848], [1.212692, 1.136592, 16.267079], [1.305576, 3.6258, 16.358808], [2.464947, 7.437005, 0.025851], [7.431145, -0.028355, 0.029956], [7.450914, 2.473179, 0.028692], [2.476746, 2.457449, 0.051016], [2.499153, 4.965288, 0.031303], [1.210524, 1.214081, 1.795211], [1.241986, 3.709343, 1.707955], [8.711335, 3.715064, 1.819157], [3.728113, 3.687012, 1.80787], [6.198101, 1.240433, 1.800587], [2.390793, 2.449266, 3.499283], [2.489627, 4.870997, 3.502774], [2.482702, 7.454629, 3.663669], [7.446122, 0.065628, 3.486622], [7.526189, 2.459311, 3.48561], [2.797278, 5.822108, 12.479941], [7.159727, -0.75738, 12.466599], [6.678864, 2.860838, 12.504634], [8.713266, 1.256123, 12.634902], [3.315736, 2.258724, 12.438992], [6.989891, 1.061191, 10.797675], [1.491357, 2.057894, 10.768098], [8.475721, 3.015691, 10.80189], [2.974495, 4.017415, 10.771555], [7.47838, -2.434369, 10.681736], [8.707456, 1.295454, 9.016216], [3.23286, 2.273982, 9.017298], [2.759289, 5.748103, 9.016598], [7.207235, -0.671854, 9.015763], [6.750627, 2.79553, 9.015571], [2.975113, 4.014536, 7.252983], [4.990258, 2.532706, 7.350808], [6.989282, 1.058182, 7.242949], [1.4952, 2.057625, 7.257436], [8.474691, 3.012824, 7.236435], [7.170331, -0.763898, 5.5729], [6.659936, 2.847378, 5.553932], [8.703951, 1.271606, 5.395963], [3.310189, 2.246073, 5.572098], [2.799917, 5.823819, 5.558891], [2.541781, -0.150117, 14.531484], [7.378278, 4.808836, 14.541263], [5.05127, -0.238763, 14.48251], [2.487823, 7.39748, 14.38808], [5.012423, 4.943957, 14.575418], [3.787307, 1.141176, 16.207956], [6.231225, -1.371701, 16.265164], [3.74119, 6.141557, 16.259321], [6.221379, 3.589596, 16.282858], [6.24833, 6.061279, 16.35645], [4.977593, 2.477576, 0.053424], [4.939246, 4.938744, 0.032591], [2.453291, -0.018371, 0.043491], [7.454248, 4.912474, 0.030418], [4.996481, -0.035682, 0.050944], [6.187093, 3.696065, 1.799874], [6.20911, 6.184737, 1.698491], [3.740769, 1.229273, 1.809067], [6.212464, -1.286802, 1.809924], [3.70712, 6.212047, 1.806505], [7.361851, 4.936071, 3.501851], [4.967724, -0.097593, 3.493027], [4.96887, 2.484054, 3.657062], [4.965583, 5.033815, 3.482675], [2.552727, -0.025456, 3.477884], [5.273143, 0.845445, 12.4643], [4.678007, 4.208873, 12.465121], [1.694406, 0.37999, 12.488387], [3.734281, -1.239831, 12.631344], [8.284187, 4.750548, 12.457014], [4.502527, 6.027774, 10.793873], [6.464225, 4.539786, 10.771714], [3.502322, 0.524769, 10.796836], [5.459556, -0.953397, 10.769211], [4.999233, 2.536927, 10.684627], [3.738103, -1.190778, 9.014844], [8.201166, 4.759143, 9.016571], [5.243324, 0.779966, 9.016763], [4.724344, 4.296078, 9.015639], [1.779105, 0.310484, 9.014116], [5.458617, -0.953258, 7.250922], [7.4749, -2.436002, 7.351486], [4.506205, 6.027049, 7.242037], [6.463099, 4.542233, 7.256011], [3.505817, 0.527514, 7.235073], [4.681689, 4.206845, 5.569635], [1.694195, 0.362867, 5.551083], [3.733994, -1.213579, 5.390886], [8.276912, 4.732283, 5.574367], [5.285192, 0.851156, 5.553294]]}}], "run_times": ["r²SCAN equation of state in the DFT code (1 atoms): 20 s on 16 vCPUs (Intel Xeon).", "vibrations with the learned potential PET-OMat (108 atoms): 93 s on 16 vCPUs (AMD EPYC).", "search for sites, and vibrations, with the learned potential PET-OMat, 4 runs (88 to 108 atoms): 111 to 249 s each on 16 vCPUs (AMD EPYC, Intel Xeon).", "r²SCAN relaxation, 2 runs (108 atoms): 507 to 1,555 s each on 16 vCPUs (AMD EPYC).", "search for the boundary's structure with the learned potential PET-OMat, 3 runs (88 to 100 atoms): 51 to 63 s each on 16 vCPUs (AMD EPYC).", "r²SCAN relaxation, 11 runs (88 to 100 atoms): 666 to 3,382 s each on 60 vCPUs (AMD EPYC, Intel Xeon)."]}